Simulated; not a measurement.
{"material": "Co in Cu at 550 K", "family": "solutes at the grain boundaries of a chip's metals", "design": {"metal": "Cu", "solute": "Co", "kelvin": 550}, "subject": "A solute's segregation to high-angle grain boundaries of a metal", "method": "The DFT code: r²SCAN with PAW at 420 eV and Gaussian smearing of 0.2 eV, extrapolated to none, with spin where the host is Ni, and a starting spin on solutes that may keep one. One solute lies in a cube of 108 atoms, or at one of three high-angle boundaries in a periodic bicrystal of 88 to 100. The learned potential PET-OMat (or PET-MAD, for O and F in Ni) picks up to four sites at each, and DFT relaxes them. The boundaries' widths, the harmonic vibrations and the thermal expansion come from such a potential. White and Coghlan's isotherm combines the sites. Each energy is corrected, from DFT's stress, for the strain that the cell would release if the grain could swell or the boundary widen. The boundary's stiffness is the potential's.", "check_against_measurements": {"summary": "Fourteen pairs, eleven in Cu or Ni and one each in Al, Pt and Nb, were compared with tracer diffusion, Auger spectra, microanalysis and boundary energies (among them Divinski and co-workers' on Ag, Bi, Ge and Ni in Cu), whose methods can differ by 0.3 eV, and by 0.9 for Fe in Cu. The change between two solutes, which was tested only in Cu and Ni, was 0.28 eV off, against 0.46 for predicting no change (in Cu alone, 0.27 against 0.34), with 17 of 18 large changes in the right direction, and our values were on average 0.2 eV too strong, and up to 0.5, or 0.7 for Co in Nb, a metal that isn't offered because one of our boundaries in it is unsound. The measured values were about 0.6 of ours, so the error grows with the strength, and none stronger than −1.1 eV was checked outside Fe. In Fe, which isn't offered, ten pairs did worse than predicting no change (0.55 against 0.35). Six more pairs, whose measurements are probably only bounds, came out 0.2 to 0.7 eV stronger than those, and nothing checks a solute in Ag, the deepest site or the added volume. The clean boundaries' energies, which the reports print, failed a check against hot metals (0.92 J/m² in Cu, against 0.63).", "properties": {"free energy of segregation to the boundaries": {"bar": "missed, with an error in a change of 0.28 eV on the fourteen pairs that we picked after seeing the measurements and before calculating, which is just at the bar and beats the 0.46 of predicting no change, and of 0.47 eV, with 12 of 18 large changes in the right direction, under the rules as first written, where predicting no change gives 0.39", "least_change_taken_as_resolved": "0.55 eV"}}, "failed": {"a clean boundary's energy": "an error in a change of 0.60 in the logarithm, against a bar of 0.30 and 0.50 for predicting no change"}}, "limits": "Three ordered boundaries stand for a polycrystal's. The sites fill independently, so solutes neither attract nor repel one another, beyond their own images 7 to 10 Å away. Whether the solute would dissolve or precipitate isn't tested. A site is set aside if the boundary rebuilds around it and stays so without the solute. In the small cell one grain can slide about 1 Å towards a solute. Such sites are kept, and their number is rough. A solute with no preference comes out near −0.05 eV, since the sites that are counted can make several monolayers. A solute with spin starts from one state in each cell, and no lower one is sought. In test cells of non-magnetic metals, of which only Cu's had a grain boundary, other starts lowered none by more than 0.13 eV, except Co in Au (0.7 eV).", "values": [{"property": "volume that one dissolved atom adds", "value": 0.419, "unit": "Å³"}, {"property": "free energy of segregation to the boundaries", "value": -0.066, "unit": "eV"}, {"property": "segregation energy at the deepest site that was calculated", "value": -0.074, "unit": "eV"}], "free_energy_of_segregation_eV_by_kelvin": {"400": -0.053, "500": -0.061, "600": -0.07, "700": -0.079, "800": -0.088, "900": -0.098}, "report": "Cu is fcc here, with a = 3.577 Å and a bulk modulus of 163 GPa.\nIn the grain, Co (in place of one Cu, 12 neighbours at 2.53 Å and the next at 3.57, +1.9 µB) changes the volume by +0.42 Å³, or +4% of one Cu atom's. The learned potential PET-OMat relaxed that cell, and r²SCAN relaxed it further.\nThe energy to move one Co from the grain to each site, without vibrations, so that a negative one attracts it. The learned potential PET-OMat picked and first relaxed these sites, and r²SCAN in the DFT code relaxed them further wherever its forces asked for that. A site's number names a place in that clean boundary, and is the same for every solute in this metal. Its count can take in other sites that are nearly alike.\n  Σ5(210) tilt, clean 1.04 J/m² at 0 K:\n    -0.03 eV, counted as 14.0 sites/nm² (in place of one Cu, 0.0 Å from site 5, with like sites only 2.50 Å apart, 12 neighbours at 2.42–2.60 Å and the next at 3.52, +1.8 µB)\n    -0.03 eV, counted as 14.0 sites/nm² (in place of one Cu, 0.0 Å from site 2, 11 neighbours at 2.47–2.64 Å and the next at 3.31, +1.9 µB)\n    -0.01 eV, counted as 14.0 sites/nm² (in place of one Cu, 0.0 Å from site 4, 12 neighbours at 2.45–2.65 Å and the next at 3.45, +1.9 µB)\n    Sites that the potential put higher, and whose DFT gave no result: 1.\n  Σ9(221) tilt, clean 0.86 J/m² at 0 K:\n    -0.01 eV, counted as 15.6 sites/nm² (in place of one Cu, 0.0 Å from site 11, with like sites only 2.51 Å apart, 12 neighbours at 2.51–2.57 Å and the next at 3.55, +1.9 µB)\n    +0.00 eV, counted as 5.2 sites/nm² (in place of one Cu, 0.0 Å from site 9, with like sites only 2.53 Å apart, 12 neighbours at 2.47–2.56 Å and the next at 3.48, +1.9 µB)\n    +0.06 eV, counted as 10.4 sites/nm² (in place of one Cu, 0.0 Å from site 7, with like sites only 2.47 Å apart, 11 neighbours at 2.47–2.61 Å and the next at 3.49, +1.9 µB)\n  Σ5(100) twist, clean 0.87 J/m² at 0 K:\n    -0.07 eV, counted as 6.3 sites/nm² (in place of one Cu, 0.0 Å from site 2, 12 neighbours at 2.59–2.66 Å and the next at 3.52, +2.0 µB)\n    -0.02 eV, counted as 31.3 sites/nm² (in place of one Cu, 0.0 Å from site 3, with like sites only 2.49 Å apart, 12 neighbours at 2.47–2.63 Å and the next at 3.52, +1.9 µB)\n    +0.03 eV, counted as 25.0 sites/nm² (in place of one Cu, 0.0 Å from site 1, with like sites only 2.35 Å apart, 10 neighbours at 2.34–2.60 Å and the next at 3.17, +1.9 µB)\nTo the three boundaries together, at 550 K and a quarter of a monolayer, the free energy of segregation is -0.07 eV. It would be -0.07 without the vibrations and thermal expansion, which are the learned potential's, on the structures that it relaxed.", "cells": [{"cell": "clean grain", "dft_version": "0.2.0", "k_mesh": [6, 6, 6], "energy_eV": -716173.368090774, "stress_GPa": [[-0.0239, 0.0, -0.0], [0.0, -0.0239, -0.0], [-0.0, -0.0, -0.0239]], "total_site_moment_bohr_magnetons": 0.0, "start_made_by": "the ideal lattice", "start_angstrom": {"symbols": ["Cu", "Cu", "Cu", "Cu", "Cu", "Cu", "Cu", "Cu", "Cu", "Cu", "Cu", "Cu", "Cu", "Cu", "Cu", "Cu", "Cu", "Cu", "Cu", "Cu", "Cu", "Cu", "Cu", "Cu", "Cu", "Cu", "Cu", "Cu", "Cu", "Cu", "Cu", "Cu", "Cu", "Cu", "Cu", "Cu", "Cu", "Cu", "Cu", "Cu", "Cu", "Cu", "Cu", "Cu", "Cu", "Cu", "Cu", "Cu", "Cu", "Cu", "Cu", "Cu", "Cu", "Cu", "Cu", "Cu", "Cu", "Cu", "Cu", "Cu", "Cu", "Cu", "Cu", "Cu", "Cu", "Cu", "Cu", "Cu", "Cu", "Cu", "Cu", "Cu", "Cu", "Cu", "Cu", "Cu", "Cu", "Cu", "Cu", "Cu", "Cu", "Cu", "Cu", "Cu", "Cu", "Cu", "Cu", "Cu", "Cu", "Cu", "Cu", "Cu", "Cu", "Cu", "Cu", "Cu", "Cu", "Cu", "Cu", "Cu", "Cu", "Cu", "Cu", "Cu", "Cu", "Cu", "Cu", "Cu"], "cell": [[10.7304, 0.0, 0.0], [0.0, 10.7304, 0.0], [0.0, 0.0, 10.7304]], "positions": [[0.0, 0.0, 0.0], [0.0, 1.7884, 1.7884], [1.7884, 0.0, 1.7884], [1.7884, 1.7884, 0.0], [0.0, 0.0, 3.5768], [0.0, 1.7884, 5.3652], [1.7884, 0.0, 5.3652], [1.7884, 1.7884, 3.5768], [0.0, 0.0, 7.1536], [0.0, 1.7884, 8.942], [1.7884, 0.0, 8.942], [1.7884, 1.7884, 7.1536], [0.0, 3.5768, 0.0], [0.0, 5.3652, 1.7884], [1.7884, 3.5768, 1.7884], [1.7884, 5.3652, 0.0], [0.0, 3.5768, 3.5768], [0.0, 5.3652, 5.3652], [1.7884, 3.5768, 5.3652], [1.7884, 5.3652, 3.5768], [0.0, 3.5768, 7.1536], [0.0, 5.3652, 8.942], [1.7884, 3.5768, 8.942], [1.7884, 5.3652, 7.1536], [0.0, 7.1536, 0.0], [0.0, 8.942, 1.7884], [1.7884, 7.1536, 1.7884], [1.7884, 8.942, 0.0], [0.0, 7.1536, 3.5768], [0.0, 8.942, 5.3652], [1.7884, 7.1536, 5.3652], [1.7884, 8.942, 3.5768], [0.0, 7.1536, 7.1536], [0.0, 8.942, 8.942], [1.7884, 7.1536, 8.942], [1.7884, 8.942, 7.1536], [3.5768, 0.0, 0.0], [3.5768, 1.7884, 1.7884], [5.3652, 0.0, 1.7884], [5.3652, 1.7884, 0.0], [3.5768, 0.0, 3.5768], [3.5768, 1.7884, 5.3652], [5.3652, 0.0, 5.3652], [5.3652, 1.7884, 3.5768], [3.5768, 0.0, 7.1536], [3.5768, 1.7884, 8.942], [5.3652, 0.0, 8.942], [5.3652, 1.7884, 7.1536], [3.5768, 3.5768, 0.0], [3.5768, 5.3652, 1.7884], [5.3652, 3.5768, 1.7884], [5.3652, 5.3652, 0.0], [3.5768, 3.5768, 3.5768], [3.5768, 5.3652, 5.3652], [5.3652, 3.5768, 5.3652], [5.3652, 5.3652, 3.5768], [3.5768, 3.5768, 7.1536], [3.5768, 5.3652, 8.942], [5.3652, 3.5768, 8.942], [5.3652, 5.3652, 7.1536], [3.5768, 7.1536, 0.0], [3.5768, 8.942, 1.7884], [5.3652, 7.1536, 1.7884], [5.3652, 8.942, 0.0], [3.5768, 7.1536, 3.5768], [3.5768, 8.942, 5.3652], [5.3652, 7.1536, 5.3652], [5.3652, 8.942, 3.5768], [3.5768, 7.1536, 7.1536], [3.5768, 8.942, 8.942], [5.3652, 7.1536, 8.942], [5.3652, 8.942, 7.1536], [7.1536, 0.0, 0.0], [7.1536, 1.7884, 1.7884], [8.942, 0.0, 1.7884], [8.942, 1.7884, 0.0], [7.1536, 0.0, 3.5768], [7.1536, 1.7884, 5.3652], [8.942, 0.0, 5.3652], [8.942, 1.7884, 3.5768], [7.1536, 0.0, 7.1536], [7.1536, 1.7884, 8.942], [8.942, 0.0, 8.942], [8.942, 1.7884, 7.1536], [7.1536, 3.5768, 0.0], [7.1536, 5.3652, 1.7884], [8.942, 3.5768, 1.7884], [8.942, 5.3652, 0.0], [7.1536, 3.5768, 3.5768], [7.1536, 5.3652, 5.3652], [8.942, 3.5768, 5.3652], [8.942, 5.3652, 3.5768], [7.1536, 3.5768, 7.1536], [7.1536, 5.3652, 8.942], [8.942, 3.5768, 8.942], [8.942, 5.3652, 7.1536], [7.1536, 7.1536, 0.0], [7.1536, 8.942, 1.7884], [8.942, 7.1536, 1.7884], [8.942, 8.942, 0.0], [7.1536, 7.1536, 3.5768], [7.1536, 8.942, 5.3652], [8.942, 7.1536, 5.3652], [8.942, 8.942, 3.5768], [7.1536, 7.1536, 7.1536], [7.1536, 8.942, 8.942], [8.942, 7.1536, 8.942], [8.942, 8.942, 7.1536]]}, "relaxed_by_dft_angstrom": {"symbols": ["Cu", "Cu", "Cu", "Cu", "Cu", "Cu", "Cu", "Cu", "Cu", "Cu", "Cu", "Cu", "Cu", "Cu", "Cu", "Cu", "Cu", "Cu", "Cu", "Cu", "Cu", "Cu", "Cu", "Cu", "Cu", "Cu", "Cu", "Cu", "Cu", "Cu", "Cu", "Cu", "Cu", "Cu", "Cu", "Cu", "Cu", "Cu", "Cu", "Cu", "Cu", "Cu", "Cu", "Cu", "Cu", "Cu", "Cu", "Cu", "Cu", "Cu", "Cu", "Cu", "Cu", "Cu", "Cu", "Cu", "Cu", "Cu", "Cu", "Cu", "Cu", "Cu", "Cu", "Cu", "Cu", "Cu", "Cu", "Cu", "Cu", "Cu", "Cu", "Cu", "Cu", "Cu", "Cu", "Cu", "Cu", "Cu", "Cu", "Cu", "Cu", "Cu", "Cu", "Cu", "Cu", "Cu", "Cu", "Cu", "Cu", "Cu", "Cu", "Cu", "Cu", "Cu", "Cu", "Cu", "Cu", "Cu", "Cu", "Cu", "Cu", "Cu", "Cu", "Cu", "Cu", "Cu", "Cu", "Cu"], "cell": [[10.7304, 0.0, 0.0], [0.0, 10.7304, 0.0], [0.0, 0.0, 10.7304]], "positions": [[-0.0, -0.0, -0.0], [-0.0, 1.7884, 1.7884], [1.7884, -0.0, 1.7884], [1.7884, 1.7884, -0.0], [-0.0, -0.0, 3.5768], [-0.0, 1.7884, 5.3652], [1.7884, -0.0, 5.3652], [1.7884, 1.7884, 3.5768], [-0.0, -0.0, 7.1536], [-0.0, 1.7884, 8.942], [1.7884, -0.0, 8.942], [1.7884, 1.7884, 7.1536], [-0.0, 3.5768, -0.0], [-0.0, 5.3652, 1.7884], [1.7884, 3.5768, 1.7884], [1.7884, 5.3652, -0.0], [-0.0, 3.5768, 3.5768], [-0.0, 5.3652, 5.3652], [1.7884, 3.5768, 5.3652], [1.7884, 5.3652, 3.5768], [-0.0, 3.5768, 7.1536], [-0.0, 5.3652, 8.942], [1.7884, 3.5768, 8.942], [1.7884, 5.3652, 7.1536], [-0.0, 7.1536, -0.0], [-0.0, 8.942, 1.7884], [1.7884, 7.1536, 1.7884], [1.7884, 8.942, -0.0], [-0.0, 7.1536, 3.5768], [-0.0, 8.942, 5.3652], [1.7884, 7.1536, 5.3652], [1.7884, 8.942, 3.5768], [-0.0, 7.1536, 7.1536], [-0.0, 8.942, 8.942], [1.7884, 7.1536, 8.942], [1.7884, 8.942, 7.1536], [3.5768, -0.0, -0.0], [3.5768, 1.7884, 1.7884], [5.3652, -0.0, 1.7884], [5.3652, 1.7884, -0.0], [3.5768, -0.0, 3.5768], [3.5768, 1.7884, 5.3652], [5.3652, -0.0, 5.3652], [5.3652, 1.7884, 3.5768], [3.5768, -0.0, 7.1536], [3.5768, 1.7884, 8.942], [5.3652, -0.0, 8.942], [5.3652, 1.7884, 7.1536], [3.5768, 3.5768, -0.0], [3.5768, 5.3652, 1.7884], [5.3652, 3.5768, 1.7884], [5.3652, 5.3652, -0.0], [3.5768, 3.5768, 3.5768], [3.5768, 5.3652, 5.3652], [5.3652, 3.5768, 5.3652], [5.3652, 5.3652, 3.5768], [3.5768, 3.5768, 7.1536], [3.5768, 5.3652, 8.942], [5.3652, 3.5768, 8.942], [5.3652, 5.3652, 7.1536], [3.5768, 7.1536, -0.0], [3.5768, 8.942, 1.7884], [5.3652, 7.1536, 1.7884], [5.3652, 8.942, -0.0], [3.5768, 7.1536, 3.5768], [3.5768, 8.942, 5.3652], [5.3652, 7.1536, 5.3652], [5.3652, 8.942, 3.5768], [3.5768, 7.1536, 7.1536], [3.5768, 8.942, 8.942], [5.3652, 7.1536, 8.942], [5.3652, 8.942, 7.1536], [7.1536, -0.0, -0.0], [7.1536, 1.7884, 1.7884], [8.942, -0.0, 1.7884], [8.942, 1.7884, -0.0], [7.1536, -0.0, 3.5768], [7.1536, 1.7884, 5.3652], [8.942, -0.0, 5.3652], [8.942, 1.7884, 3.5768], [7.1536, -0.0, 7.1536], [7.1536, 1.7884, 8.942], [8.942, -0.0, 8.942], [8.942, 1.7884, 7.1536], [7.1536, 3.5768, -0.0], [7.1536, 5.3652, 1.7884], [8.942, 3.5768, 1.7884], [8.942, 5.3652, -0.0], [7.1536, 3.5768, 3.5768], [7.1536, 5.3652, 5.3652], [8.942, 3.5768, 5.3652], [8.942, 5.3652, 3.5768], [7.1536, 3.5768, 7.1536], [7.1536, 5.3652, 8.942], [8.942, 3.5768, 8.942], [8.942, 5.3652, 7.1536], [7.1536, 7.1536, -0.0], [7.1536, 8.942, 1.7884], [8.942, 7.1536, 1.7884], [8.942, 8.942, -0.0], [7.1536, 7.1536, 3.5768], [7.1536, 8.942, 5.3652], [8.942, 7.1536, 5.3652], [8.942, 8.942, 3.5768], [7.1536, 7.1536, 7.1536], [7.1536, 8.942, 8.942], [8.942, 7.1536, 8.942], [8.942, 8.942, 7.1536]]}}, {"cell": "grain with one Co", "site": "in place of one Cu, 12 neighbours at 2.53 Å and the next at 3.57, +1.9 µB", "energy_from_the_grain_eV": 0.0, "dft_version": "0.2.0", "k_mesh": [6, 6, 6], "energy_eV": -714673.1488555239, "stress_GPa": [[-0.0793, -0.0, -0.0], [-0.0, -0.0793, -0.0], [-0.0, -0.0, -0.0793]], "total_site_moment_bohr_magnetons": 1.91, "start_made_by": "relaxation in the learned potential PET-OMat", "start_angstrom": {"symbols": ["Co", "Cu", "Cu", "Cu", "Cu", "Cu", "Cu", "Cu", "Cu", "Cu", "Cu", "Cu", "Cu", "Cu", "Cu", "Cu", "Cu", "Cu", "Cu", "Cu", "Cu", "Cu", "Cu", "Cu", "Cu", "Cu", "Cu", "Cu", "Cu", "Cu", "Cu", "Cu", "Cu", "Cu", "Cu", "Cu", "Cu", "Cu", "Cu", "Cu", "Cu", "Cu", "Cu", "Cu", "Cu", "Cu", "Cu", "Cu", "Cu", "Cu", "Cu", "Cu", "Cu", "Cu", "Cu", "Cu", "Cu", "Cu", "Cu", "Cu", "Cu", "Cu", "Cu", "Cu", "Cu", "Cu", "Cu", "Cu", "Cu", "Cu", "Cu", "Cu", "Cu", "Cu", "Cu", "Cu", "Cu", "Cu", "Cu", "Cu", "Cu", "Cu", "Cu", "Cu", "Cu", "Cu", "Cu", "Cu", "Cu", "Cu", "Cu", "Cu", "Cu", "Cu", "Cu", "Cu", "Cu", "Cu", "Cu", "Cu", "Cu", "Cu", "Cu", "Cu", "Cu", "Cu", "Cu", "Cu"], "cell": [[10.7304, 0.0, 0.0], [0.0, 10.7304, 0.0], [0.0, 0.0, 10.7304]], "positions": [[0.001142, 0.002503, 0.005775], [0.001142, 1.78116, 1.784432], [1.779798, 0.002503, 1.784432], [1.779798, 1.78116, 0.005775], [0.001142, 0.002503, 3.583131], [0.001142, 1.790819, 5.370975], [1.789458, 0.002503, 5.370975], [1.788233, 1.789594, 3.581109], [0.001142, 0.002503, 7.158819], [0.001142, 1.78116, 8.957519], [1.779798, 0.002503, 8.957519], [1.788233, 1.789594, 7.160841], [0.001142, 3.579859, 0.005775], [0.001142, 5.367703, 1.794091], [1.788233, 3.577837, 1.792866], [1.789458, 5.367703, 0.005775], [0.001142, 3.576472, 3.579744], [0.001142, 5.367703, 5.370975], [1.788691, 3.578841, 5.370975], [1.788691, 5.367703, 3.582113], [0.001142, 3.576472, 7.162206], [0.001142, 5.367703, 8.947859], [1.788233, 3.577837, 8.949084], [1.788691, 5.367703, 7.159837], [0.001142, 7.155547, 0.005775], [0.001142, 8.954247, 1.784432], [1.788233, 7.157569, 1.792866], [1.779798, 8.954247, 0.005775], [0.001142, 7.158934, 3.579744], [0.001142, 8.944587, 5.370975], [1.788691, 7.156565, 5.370975], [1.788233, 8.945812, 3.581109], [0.001142, 7.158934, 7.162206], [0.001142, 8.954247, 8.957519], [1.788233, 7.157569, 8.949084], [1.788233, 8.945812, 7.160841], [3.578498, 0.002503, 0.005775], [3.576476, 1.789594, 1.792866], [5.366342, 0.002503, 1.794091], [5.366342, 1.790819, 0.005775], [3.575111, 0.002503, 3.579744], [3.577479, 1.790052, 5.370975], [5.366342, 0.002503, 5.370975], [5.366342, 1.790052, 3.582113], [3.575111, 0.002503, 7.162206], [3.576476, 1.789594, 8.949084], [5.366342, 0.002503, 8.947859], [5.366342, 1.790052, 7.159837], [3.575111, 3.576472, 0.005775], [3.577479, 5.367703, 1.793324], [5.366342, 3.578841, 1.793324], [5.366342, 5.367703, 0.005775], [3.577389, 3.578751, 3.582023], [3.577474, 5.367703, 5.370975], [5.366342, 3.578836, 5.370975], [5.366342, 5.367703, 3.582108], [3.577389, 3.578751, 7.159927], [3.577479, 5.367703, 8.948626], [5.366342, 3.578841, 8.948626], [5.366342, 5.367703, 7.159842], [3.575111, 7.158934, 0.005775], [3.576476, 8.945812, 1.792866], [5.366342, 7.156565, 1.793324], [5.366342, 8.944587, 0.005775], [3.577389, 7.156655, 3.582023], [3.577479, 8.945354, 5.370975], [5.366342, 7.15657, 5.370975], [5.366342, 8.945354, 3.582113], [3.577389, 7.156655, 7.159927], [3.576476, 8.945812, 8.949084], [5.366342, 7.156565, 8.948626], [5.366342, 8.945354, 7.159837], [7.154185, 0.002503, 0.005775], [7.156208, 1.789594, 1.792866], [8.952885, 0.002503, 1.784432], [8.952885, 1.78116, 0.005775], [7.157573, 0.002503, 3.579744], [7.155204, 1.790052, 5.370975], [8.943226, 0.002503, 5.370975], [8.94445, 1.789594, 3.581109], [7.157573, 0.002503, 7.162206], [7.156208, 1.789594, 8.949084], [8.952885, 0.002503, 8.957519], [8.94445, 1.789594, 7.160841], [7.157573, 3.576472, 0.005775], [7.155204, 5.367703, 1.793324], [8.94445, 3.577837, 1.792866], [8.943226, 5.367703, 0.005775], [7.155294, 3.578751, 3.582023], [7.155209, 5.367703, 5.370975], [8.943993, 3.578841, 5.370975], [8.943993, 5.367703, 3.582113], [7.155294, 3.578751, 7.159927], [7.155204, 5.367703, 8.948626], [8.94445, 3.577837, 8.949084], [8.943993, 5.367703, 7.159837], [7.157573, 7.158934, 0.005775], [7.156208, 8.945812, 1.792866], [8.94445, 7.157569, 1.792866], [8.952885, 8.954247, 0.005775], [7.155294, 7.156655, 3.582023], [7.155204, 8.945354, 5.370975], [8.943993, 7.156565, 5.370975], [8.94445, 8.945812, 3.581109], [7.155294, 7.156655, 7.159927], [7.156208, 8.945812, 8.949084], [8.94445, 7.157569, 8.949084], [8.94445, 8.945812, 7.160841]]}, "relaxed_by_dft_angstrom": {"symbols": ["Co", "Cu", "Cu", "Cu", "Cu", "Cu", "Cu", "Cu", "Cu", "Cu", "Cu", "Cu", "Cu", "Cu", "Cu", "Cu", "Cu", "Cu", "Cu", "Cu", "Cu", "Cu", "Cu", "Cu", "Cu", "Cu", "Cu", "Cu", "Cu", "Cu", "Cu", "Cu", "Cu", "Cu", "Cu", "Cu", "Cu", "Cu", "Cu", "Cu", "Cu", "Cu", "Cu", "Cu", "Cu", "Cu", "Cu", "Cu", "Cu", "Cu", "Cu", "Cu", "Cu", "Cu", "Cu", "Cu", "Cu", "Cu", "Cu", "Cu", "Cu", "Cu", "Cu", "Cu", "Cu", "Cu", "Cu", "Cu", "Cu", "Cu", "Cu", "Cu", "Cu", "Cu", "Cu", "Cu", "Cu", "Cu", "Cu", "Cu", "Cu", "Cu", "Cu", "Cu", "Cu", "Cu", "Cu", "Cu", "Cu", "Cu", "Cu", "Cu", "Cu", "Cu", "Cu", "Cu", "Cu", "Cu", "Cu", "Cu", "Cu", "Cu", "Cu", "Cu", "Cu", "Cu", "Cu", "Cu"], "cell": [[10.7304, 0.0, 0.0], [0.0, 10.7304, 0.0], [0.0, 0.0, 10.7304]], "positions": [[0.001142, 0.002503, 0.005775], [0.001142, 1.792691, 1.795963], [1.79133, 0.002503, 1.795963], [1.79133, 1.792691, 0.005775], [0.001142, 0.002503, 3.580609], [0.001142, 1.790298, 5.370975], [1.788937, 0.002503, 5.370975], [1.79033, 1.791691, 3.584005], [0.001142, 0.002503, 7.161341], [0.001142, 1.792691, 8.945987], [1.79133, 0.002503, 8.945987], [1.79033, 1.791691, 7.157945], [0.001142, 3.577337, 0.005775], [0.001142, 5.367703, 1.79357], [1.79033, 3.580733, 1.794963], [1.788937, 5.367703, 0.005775], [0.001142, 3.580183, 3.583455], [0.001142, 5.367703, 5.370975], [1.789573, 3.57953, 5.370975], [1.789573, 5.367703, 3.582802], [0.001142, 3.580183, 7.158496], [0.001142, 5.367703, 8.94838], [1.79033, 3.580733, 8.946987], [1.789573, 5.367703, 7.159148], [0.001142, 7.158069, 0.005775], [0.001142, 8.942715, 1.795963], [1.79033, 7.154673, 1.794963], [1.79133, 8.942715, 0.005775], [0.001142, 7.155224, 3.583455], [0.001142, 8.945108, 5.370975], [1.789573, 7.155876, 5.370975], [1.79033, 8.943715, 3.584005], [0.001142, 7.155224, 7.158496], [0.001142, 8.942715, 8.945987], [1.79033, 7.154673, 8.946987], [1.79033, 8.943715, 7.157945], [3.575976, 0.002503, 0.005775], [3.579372, 1.791691, 1.794963], [5.366342, 0.002503, 1.79357], [5.366342, 1.790298, 0.005775], [3.578821, 0.002503, 3.583455], [3.578169, 1.790934, 5.370975], [5.366342, 0.002503, 5.370975], [5.366342, 1.790934, 3.582802], [3.578821, 0.002503, 7.158496], [3.579372, 1.791691, 8.946987], [5.366342, 0.002503, 8.94838], [5.366342, 1.790934, 7.159148], [3.578821, 3.580183, 0.005775], [3.578169, 5.367703, 1.794206], [5.366342, 3.57953, 1.794206], [5.366342, 5.367703, 0.005775], [3.578077, 3.579438, 3.58271], [3.578074, 5.367703, 5.370975], [5.366342, 3.579435, 5.370975], [5.366342, 5.367703, 3.582707], [3.578077, 3.579438, 7.15924], [3.578169, 5.367703, 8.947744], [5.366342, 3.57953, 8.947744], [5.366342, 5.367703, 7.159243], [3.578821, 7.155224, 0.005775], [3.579372, 8.943715, 1.794963], [5.366342, 7.155876, 1.794206], [5.366342, 8.945108, 0.005775], [3.578077, 7.155968, 3.58271], [3.578169, 8.944472, 5.370975], [5.366342, 7.155971, 5.370975], [5.366342, 8.944472, 3.582802], [3.578077, 7.155968, 7.15924], [3.579372, 8.943715, 8.946987], [5.366342, 7.155876, 8.947744], [5.366342, 8.944472, 7.159148], [7.156708, 0.002503, 0.005775], [7.153312, 1.791691, 1.794963], [8.941354, 0.002503, 1.795963], [8.941354, 1.792691, 0.005775], [7.153862, 0.002503, 3.583455], [7.154515, 1.790934, 5.370975], [8.943747, 0.002503, 5.370975], [8.942354, 1.791691, 3.584005], [7.153862, 0.002503, 7.158496], [7.153312, 1.791691, 8.946987], [8.941354, 0.002503, 8.945987], [8.942354, 1.791691, 7.157945], [7.153862, 3.580183, 0.005775], [7.154515, 5.367703, 1.794206], [8.942354, 3.580733, 1.794963], [8.943747, 5.367703, 0.005775], [7.154607, 3.579438, 3.58271], [7.15461, 5.367703, 5.370975], [8.943111, 3.57953, 5.370975], [8.943111, 5.367703, 3.582802], [7.154607, 3.579438, 7.15924], [7.154515, 5.367703, 8.947744], [8.942354, 3.580733, 8.946987], [8.943111, 5.367703, 7.159148], [7.153862, 7.155224, 0.005775], [7.153312, 8.943715, 1.794963], [8.942354, 7.154673, 1.794963], [8.941354, 8.942715, 0.005775], [7.154607, 7.155968, 3.58271], [7.154515, 8.944472, 5.370975], [8.943111, 7.155876, 5.370975], [8.942354, 8.943715, 3.584005], [7.154607, 7.155968, 7.15924], [7.153312, 8.943715, 8.946987], [8.942354, 7.154673, 8.946987], [8.942354, 8.943715, 7.157945]]}}, {"cell": "clean Σ5(210) tilt boundary", "dft_version": "0.2.0", "k_mesh": [5, 4, 2], "energy_eV": -583541.2245810655, "stress_GPa": [[1.6863, 0.0022, -0.0422], [0.0022, 2.2322, -0.0148], [-0.0422, -0.0148, 0.4077]], "total_site_moment_bohr_magnetons": 0.0, "start_made_by": "relaxation in the learned potential PET-OMat", "start_angstrom": {"symbols": ["Cu", "Cu", "Cu", "Cu", "Cu", "Cu", "Cu", "Cu", "Cu", "Cu", "Cu", "Cu", "Cu", "Cu", "Cu", "Cu", "Cu", "Cu", "Cu", "Cu", "Cu", "Cu", "Cu", "Cu", "Cu", "Cu", "Cu", "Cu", "Cu", "Cu", "Cu", "Cu", "Cu", "Cu", "Cu", "Cu", "Cu", "Cu", "Cu", "Cu", "Cu", "Cu", "Cu", "Cu", "Cu", "Cu", "Cu", "Cu", "Cu", "Cu", "Cu", "Cu", "Cu", "Cu", "Cu", "Cu", "Cu", "Cu", "Cu", "Cu", "Cu", "Cu", "Cu", "Cu", "Cu", "Cu", "Cu", "Cu", "Cu", "Cu", "Cu", "Cu", "Cu", "Cu", "Cu", "Cu", "Cu", "Cu", "Cu", "Cu", "Cu", "Cu", "Cu", "Cu", "Cu", "Cu", "Cu", "Cu"], "cell": [[7.1536, 0.0, 0.0], [0.0, 7.997968, -0.0], [1.758593, 0.866447, 18.300013]], "positions": [[3.562939, 0.94351, 14.136372], [5.345896, 2.512504, 15.267033], [3.558247, 4.099285, 15.811182], [3.557075, 1.659672, 16.693875], [5.344671, 3.305756, 17.542357], [7.162472, 0.019972, 0.011272], [1.796867, 1.599619, 0.7802], [3.584463, 3.245703, 1.628682], [3.583291, 0.806091, 2.511375], [1.795642, 2.392871, 3.055524], [1.790199, 7.960849, 4.186185], [5.35631, 2.478692, 12.999108], [3.5673, 4.066663, 12.468196], [3.568505, 1.630725, 11.571535], [5.35801, 3.269943, 10.727348], [1.781552, 0.850951, 9.980081], [3.570769, 2.452688, 9.161279], [5.359986, 4.054424, 8.342476], [1.783528, 1.635432, 7.595209], [3.573033, 3.27465, 6.751022], [3.574239, 0.838712, 5.854361], [1.785228, 2.426683, 5.32345], [5.351339, 4.942494, 14.136372], [7.134296, 6.511488, 15.267033], [5.346647, 8.098268, 15.811182], [5.345475, 5.658656, 16.693875], [7.133071, 7.30474, 17.542357], [1.797272, 4.018956, 0.011272], [3.585267, 5.598603, 0.7802], [5.372863, 7.244687, 1.628682], [5.371691, 4.805074, 2.511375], [3.584042, 6.391855, 3.055524], [3.578599, 3.961865, 4.186185], [7.14471, 6.477676, 12.999108], [5.3557, 8.065647, 12.468196], [5.356905, 5.629709, 11.571535], [7.14641, 7.268927, 10.727348], [3.569952, 4.849935, 9.980081], [5.359169, 6.451671, 9.161279], [7.148386, 8.053408, 8.342476], [3.571928, 5.634416, 7.595209], [5.361433, 7.273634, 6.751022], [5.362639, 4.837696, 5.854361], [3.573628, 6.425667, 5.32345], [7.139739, 0.94351, 14.136372], [1.769096, 2.512504, 15.267033], [7.135047, 4.099285, 15.811182], [7.133875, 1.659672, 16.693875], [1.767871, 3.305756, 17.542357], [3.585672, 0.019972, 0.011272], [5.373667, 1.599619, 0.7802], [7.161263, 3.245703, 1.628682], [7.160091, 0.806091, 2.511375], [5.372442, 2.392871, 3.055524], [5.366999, 7.960849, 4.186185], [1.77951, 2.478692, 12.999108], [7.1441, 4.066663, 12.468196], [7.145305, 1.630725, 11.571535], [1.78121, 3.269943, 10.727348], [5.358352, 0.850951, 9.980081], [7.147569, 2.452688, 9.161279], [1.783186, 4.054424, 8.342476], [5.360328, 1.635432, 7.595209], [7.149833, 3.27465, 6.751022], [7.151039, 0.838712, 5.854361], [5.362028, 2.426683, 5.32345], [1.774539, 4.942494, 14.136372], [3.557496, 6.511488, 15.267033], [1.769847, 8.098268, 15.811182], [1.768675, 5.658656, 16.693875], [3.556271, 7.30474, 17.542357], [5.374072, 4.018956, 0.011272], [7.162067, 5.598603, 0.7802], [1.796063, 7.244687, 1.628682], [1.794891, 4.805074, 2.511375], [7.160842, 6.391855, 3.055524], [7.155399, 3.961865, 4.186185], [3.56791, 6.477676, 12.999108], [1.7789, 8.065647, 12.468196], [1.780105, 5.629709, 11.571535], [3.56961, 7.268927, 10.727348], [7.146752, 4.849935, 9.980081], [1.782369, 6.451671, 9.161279], [3.571586, 8.053408, 8.342476], [7.148728, 5.634416, 7.595209], [1.784633, 7.273634, 6.751022], [1.785839, 4.837696, 5.854361], [7.150428, 6.425667, 5.32345]]}, "relaxed_by_dft_angstrom": {"symbols": ["Cu", "Cu", "Cu", "Cu", "Cu", "Cu", "Cu", "Cu", "Cu", "Cu", "Cu", "Cu", "Cu", "Cu", "Cu", "Cu", "Cu", "Cu", "Cu", "Cu", "Cu", "Cu", "Cu", "Cu", "Cu", "Cu", "Cu", "Cu", "Cu", "Cu", "Cu", "Cu", "Cu", "Cu", "Cu", "Cu", "Cu", "Cu", "Cu", "Cu", "Cu", "Cu", "Cu", "Cu", "Cu", "Cu", "Cu", "Cu", "Cu", "Cu", "Cu", "Cu", "Cu", "Cu", "Cu", "Cu", "Cu", "Cu", "Cu", "Cu", "Cu", "Cu", "Cu", "Cu", "Cu", "Cu", "Cu", "Cu", "Cu", "Cu", "Cu", "Cu", "Cu", "Cu", "Cu", "Cu", "Cu", "Cu", "Cu", "Cu", "Cu", "Cu", "Cu", "Cu", "Cu", "Cu", "Cu", "Cu"], "cell": [[7.1536, 0.0, 0.0], [0.0, 7.997968, 0.0], [1.758593, 0.866447, 18.300013]], "positions": [[3.562939, 0.94351, 14.136372], [5.345896, 2.512504, 15.267033], [3.558247, 4.099284, 15.811182], [3.557075, 1.659672, 16.693875], [5.344671, 3.305756, 17.542357], [7.162473, 0.019972, 0.011272], [1.796867, 1.599619, 0.7802], [3.584463, 3.245703, 1.628682], [3.583291, 0.806091, 2.511375], [1.795642, 2.392871, 3.055524], [1.790199, 7.960849, 4.186185], [5.35631, 2.478692, 12.999108], [3.5673, 4.066663, 12.468196], [3.568505, 1.630725, 11.571535], [5.35801, 3.269943, 10.727348], [1.781552, 0.850951, 9.980081], [3.570769, 2.452687, 9.161279], [5.359986, 4.054424, 8.342476], [1.783528, 1.635432, 7.595209], [3.573033, 3.27465, 6.751022], [3.574239, 0.838712, 5.854361], [1.785228, 2.426683, 5.32345], [5.351339, 4.942494, 14.136372], [7.134296, 6.511488, 15.267033], [5.346647, 8.098268, 15.811182], [5.345475, 5.658656, 16.693875], [7.133071, 7.30474, 17.542357], [1.797273, 4.018956, 0.011272], [3.585267, 5.598603, 0.7802], [5.372863, 7.244687, 1.628682], [5.371691, 4.805075, 2.511375], [3.584042, 6.391855, 3.055524], [3.578599, 3.961865, 4.186185], [7.14471, 6.477676, 12.999108], [5.3557, 8.065647, 12.468196], [5.356905, 5.629709, 11.571535], [7.14641, 7.268927, 10.727348], [3.569952, 4.849935, 9.980081], [5.359169, 6.451672, 9.161279], [7.148386, 8.053408, 8.342476], [3.571928, 5.634416, 7.595209], [5.361433, 7.273634, 6.751022], [5.362639, 4.837696, 5.854361], [3.573628, 6.425667, 5.32345], [7.139739, 0.94351, 14.136372], [1.769096, 2.512504, 15.267033], [7.135047, 4.099284, 15.811182], [7.133875, 1.659672, 16.693875], [1.767871, 3.305756, 17.542357], [3.585673, 0.019972, 0.011272], [5.373667, 1.599619, 0.7802], [7.161263, 3.245703, 1.628682], [7.160091, 0.806091, 2.511375], [5.372442, 2.392871, 3.055524], [5.366999, 7.960849, 4.186185], [1.77951, 2.478692, 12.999108], [7.1441, 4.066663, 12.468196], [7.145305, 1.630725, 11.571535], [1.78121, 3.269943, 10.727348], [5.358352, 0.850951, 9.980081], [7.147569, 2.452687, 9.161279], [1.783186, 4.054424, 8.342476], [5.360328, 1.635432, 7.595209], [7.149833, 3.27465, 6.751022], [7.151039, 0.838712, 5.854361], [5.362028, 2.426683, 5.32345], [1.774539, 4.942494, 14.136372], [3.557496, 6.511488, 15.267033], [1.769847, 8.098268, 15.811182], [1.768675, 5.658656, 16.693875], [3.556271, 7.30474, 17.542357], [5.374073, 4.018956, 0.011272], [7.162067, 5.598603, 0.7802], [1.796063, 7.244687, 1.628682], [1.794891, 4.805075, 2.511375], [7.160842, 6.391855, 3.055524], [7.155399, 3.961865, 4.186185], [3.56791, 6.477676, 12.999108], [1.7789, 8.065647, 12.468196], [1.780105, 5.629709, 11.571535], [3.56961, 7.268927, 10.727348], [7.146752, 4.849935, 9.980081], [1.782369, 6.451672, 9.161279], [3.571586, 8.053408, 8.342476], [7.148728, 5.634416, 7.595209], [1.784633, 7.273634, 6.751022], [1.785839, 4.837696, 5.854361], [7.150428, 6.425667, 5.32345]]}}, {"cell": "Σ5(210) tilt boundary with one Co", "site": "in place of one Cu, 0.0 Å from site 5, with like sites only 2.50 Å apart, 12 neighbours at 2.42–2.60 Å and the next at 3.52, +1.8 µB", "energy_from_the_grain_eV": -0.03, "dft_version": "0.2.0", "k_mesh": [5, 4, 2], "energy_eV": -582041.0351259061, "stress_GPa": [[1.6352, 0.0015, -0.0514], [0.0015, 2.1728, 0.0244], [-0.0514, 0.0244, 0.232]], "total_site_moment_bohr_magnetons": 1.89, "start_made_by": "relaxation in the learned potential PET-OMat", "start_angstrom": {"symbols": ["Cu", "Cu", "Cu", "Cu", "Cu", "Cu", "Cu", "Cu", "Cu", "Cu", "Cu", "Cu", "Cu", "Cu", "Cu", "Cu", "Cu", "Cu", "Cu", "Cu", "Cu", "Cu", "Cu", "Cu", "Cu", "Cu", "Cu", "Cu", "Cu", "Cu", "Cu", "Cu", "Cu", "Cu", "Cu", "Cu", "Cu", "Cu", "Cu", "Cu", "Cu", "Cu", "Cu", "Cu", "Cu", "Cu", "Cu", "Cu", "Co", "Cu", "Cu", "Cu", "Cu", "Cu", "Cu", "Cu", "Cu", "Cu", "Cu", "Cu", "Cu", "Cu", "Cu", "Cu", "Cu", "Cu", "Cu", "Cu", "Cu", "Cu", "Cu", "Cu", "Cu", "Cu", "Cu", "Cu", "Cu", "Cu", "Cu", "Cu", "Cu", "Cu", "Cu", "Cu", "Cu", "Cu", "Cu", "Cu"], "cell": [[7.1536, 0.0, 0.0], [0.0, 7.997968, 0.0], [1.758593, 0.866447, 18.300013]], "positions": [[3.564924, 0.942235, 14.145892], [5.346095, 2.510418, 15.278894], [3.547076, 4.088911, 15.83923], [3.548425, 1.666261, 16.705864], [5.345342, 3.303009, 17.552945], [7.162477, 0.028555, 0.010868], [1.781765, 1.606769, 0.777938], [3.584547, 3.246738, 1.62957], [3.583255, 0.807482, 2.498517], [1.798606, 2.393891, 3.0571], [1.794467, 7.967973, 4.189713], [5.355763, 2.486551, 13.009139], [3.56569, 4.073196, 12.471963], [3.568466, 1.637773, 11.579251], [5.357907, 3.276282, 10.735035], [1.781075, 0.858159, 9.986953], [3.570221, 2.459763, 9.167321], [5.359473, 4.060871, 8.348933], [1.783309, 1.642262, 7.599347], [3.573093, 3.281078, 6.754705], [3.57392, 0.845942, 5.861071], [1.784311, 2.433815, 5.325981], [5.351002, 4.93261, 14.152538], [7.133728, 6.501769, 15.276164], [5.346014, 8.096714, 15.825764], [5.345634, 5.652114, 16.703056], [7.134918, 7.302431, 17.547591], [1.785279, 4.008039, 0.012005], [3.585154, 5.594619, 0.782106], [5.375972, 7.246724, 1.631889], [5.372532, 4.805696, 2.513144], [3.583351, 6.394821, 3.055911], [3.578195, 3.966457, 4.190164], [7.141436, 6.483631, 13.007885], [5.354974, 8.07361, 12.470676], [5.35657, 5.636184, 11.578165], [7.146678, 7.276116, 10.734519], [3.56987, 4.857427, 9.985598], [5.359087, 6.458849, 9.166822], [7.148126, 8.060139, 8.34725], [3.572343, 5.641279, 7.599297], [5.360691, 7.280446, 6.755807], [5.363246, 4.844604, 5.85796], [3.573645, 6.433183, 5.325841], [7.13805, 0.941518, 14.145943], [1.769195, 2.508153, 15.27806], [7.146329, 4.089519, 15.838281], [7.142745, 1.664915, 16.704492], [1.767917, 3.295797, 17.544729], [3.586084, 0.021255, 0.016745], [5.389105, 1.606204, 0.777815], [7.16118, 3.240432, 1.622988], [7.160125, 0.807338, 2.522252], [5.369152, 2.393493, 3.056961], [5.363712, 7.966111, 4.189266], [1.778867, 2.482147, 13.005651], [7.145007, 4.073287, 12.473125], [7.144535, 1.637673, 11.579698], [1.780622, 3.277427, 10.732909], [5.358257, 0.858184, 9.985011], [7.147506, 2.459312, 9.167955], [1.783667, 4.061446, 8.347136], [5.360634, 1.642978, 7.599476], [7.149489, 3.281063, 6.756336], [7.151442, 0.845382, 5.857513], [5.363104, 2.433586, 5.325775], [1.774539, 4.941842, 14.142794], [3.558752, 6.499878, 15.27611], [1.770954, 8.087353, 15.815366], [1.768631, 5.644834, 16.706559], [3.554888, 7.302494, 17.547241], [5.386417, 4.008234, 0.012346], [7.162626, 5.602379, 0.786397], [1.792819, 7.247032, 1.631322], [1.794073, 4.805743, 2.511378], [7.160966, 6.392913, 3.061775], [7.156563, 3.964991, 4.185623], [3.569691, 6.48318, 13.007951], [1.778666, 8.072416, 12.479341], [1.779457, 5.637341, 11.580373], [3.568547, 7.275902, 10.734943], [7.146228, 4.857149, 9.985907], [1.782212, 6.458027, 9.167814], [3.571232, 8.060322, 8.348861], [7.14818, 5.640625, 7.600431], [1.785149, 7.279817, 6.756571], [1.785526, 4.844604, 5.85857], [7.150707, 6.433977, 5.329527]]}, "relaxed_by_dft_angstrom": {"symbols": ["Cu", "Cu", "Cu", "Cu", "Cu", "Cu", "Cu", "Cu", "Cu", "Cu", "Cu", "Cu", "Cu", "Cu", "Cu", "Cu", "Cu", "Cu", "Cu", "Cu", "Cu", "Cu", "Cu", "Cu", "Cu", "Cu", "Cu", "Cu", "Cu", "Cu", "Cu", "Cu", "Cu", "Cu", "Cu", "Cu", "Cu", "Cu", "Cu", "Cu", "Cu", "Cu", "Cu", "Cu", "Cu", "Cu", "Cu", "Cu", "Co", "Cu", "Cu", "Cu", "Cu", "Cu", "Cu", "Cu", "Cu", "Cu", "Cu", "Cu", "Cu", "Cu", "Cu", "Cu", "Cu", "Cu", "Cu", "Cu", "Cu", "Cu", "Cu", "Cu", "Cu", "Cu", "Cu", "Cu", "Cu", "Cu", "Cu", "Cu", "Cu", "Cu", "Cu", "Cu", "Cu", "Cu", "Cu", "Cu"], "cell": [[7.1536, 0.0, 0.0], [0.0, 7.997968, 0.0], [1.758593, 0.866447, 18.300013]], "positions": [[3.56415, 0.933341, 14.139329], [5.346638, 2.50406, 15.272462], [3.556296, 4.09172, 15.829211], [3.556107, 1.656419, 16.698737], [5.345028, 3.302619, 17.549768], [7.162378, 0.016457, 0.021207], [1.797767, 1.601321, 0.788396], [3.58415, 3.249774, 1.638185], [3.582749, 0.811014, 2.506584], [1.79528, 2.398949, 3.065148], [1.788254, 7.972694, 4.194407], [5.356229, 2.480678, 13.007138], [3.567921, 4.068871, 12.460701], [3.569789, 1.635032, 11.577843], [5.357784, 3.273464, 10.732701], [1.781427, 0.856627, 9.987225], [3.570787, 2.458854, 9.166824], [5.359758, 4.060862, 8.346844], [1.783292, 1.643925, 7.602226], [3.572771, 3.282061, 6.754913], [3.574087, 0.847456, 5.871351], [1.784705, 2.434802, 5.329353], [5.351687, 4.936533, 14.140224], [7.136247, 6.503732, 15.269602], [5.347211, 8.088447, 15.828248], [5.345962, 5.65474, 16.697664], [7.132064, 7.300275, 17.54807], [1.797361, 4.018642, 0.019132], [3.585084, 5.60281, 0.788065], [5.371208, 7.245129, 1.637397], [5.371377, 4.811982, 2.509119], [3.583407, 6.399199, 3.065546], [3.578222, 3.971739, 4.19287], [7.144379, 6.479873, 13.004527], [5.355409, 8.067737, 12.459164], [5.356664, 5.634893, 11.578253], [7.146658, 7.272205, 10.731286], [3.570168, 4.856115, 9.985898], [5.359206, 6.458092, 9.166198], [7.148553, 8.06017, 8.346435], [3.572081, 5.643337, 7.601436], [5.361689, 7.281378, 6.755155], [5.362016, 4.846426, 5.87149], [3.57358, 6.434719, 5.329762], [7.13925, 0.932951, 14.139243], [1.769797, 2.5013, 15.261061], [7.137769, 4.09187, 15.828538], [7.135851, 1.656306, 16.698623], [1.768254, 3.302103, 17.541483], [3.585807, 0.018966, 0.016875], [5.372529, 1.601656, 0.788314], [7.160926, 3.246289, 1.638441], [7.159852, 0.812638, 2.501423], [5.371383, 2.398493, 3.065304], [5.367813, 7.972693, 4.19391], [1.779018, 2.479734, 12.997057], [7.143482, 4.068859, 12.460008], [7.143737, 1.634346, 11.57818], [1.780919, 3.274835, 10.728721], [5.358166, 0.856643, 9.986307], [7.147303, 2.458887, 9.167829], [1.783131, 4.061177, 8.346234], [5.360553, 1.64396, 7.60227], [7.149867, 3.281628, 6.756459], [7.150686, 0.847638, 5.87061], [5.36275, 2.435324, 5.329536], [1.774681, 4.933788, 14.141897], [3.557254, 6.503819, 15.269774], [1.770449, 8.09271, 15.834374], [1.769184, 5.657346, 16.699181], [3.557903, 7.300411, 17.548563], [5.373999, 4.018498, 0.01889], [7.161579, 5.596693, 0.787282], [1.796946, 7.24515, 1.637504], [1.79428, 4.812327, 2.509154], [7.159985, 6.400917, 3.063271], [7.154987, 3.974213, 4.195066], [3.567762, 6.479957, 13.004806], [1.7791, 8.067673, 12.461955], [1.780001, 5.633114, 11.580529], [3.568728, 7.272026, 10.731294], [7.146175, 4.856248, 9.985545], [1.781997, 6.456908, 9.167294], [3.57126, 8.060055, 8.346712], [7.14862, 5.642926, 7.600354], [1.784198, 7.280895, 6.755933], [1.786041, 4.84637, 5.871552], [7.150649, 6.434159, 5.328247]]}}, {"cell": "Σ5(210) tilt boundary with one Co", "site": "in place of one Cu, 0.0 Å from site 2, 11 neighbours at 2.47–2.64 Å and the next at 3.31, +1.9 µB", "energy_from_the_grain_eV": -0.03, "dft_version": "0.2.0", "k_mesh": [5, 4, 2], "energy_eV": -582041.0348520476, "stress_GPa": [[1.621, 0.0015, -0.055], [0.0015, 2.1422, 0.0283], [-0.055, 0.0283, 0.3032]], "total_site_moment_bohr_magnetons": 1.96, "start_made_by": "relaxation in the learned potential PET-OMat", "start_angstrom": {"symbols": ["Cu", "Cu", "Cu", "Cu", "Cu", "Cu", "Cu", "Cu", "Cu", "Cu", "Cu", "Cu", "Cu", "Cu", "Cu", "Cu", "Cu", "Cu", "Cu", "Cu", "Cu", "Cu", "Cu", "Cu", "Cu", "Cu", "Cu", "Cu", "Cu", "Cu", "Cu", "Cu", "Cu", "Cu", "Cu", "Cu", "Cu", "Cu", "Cu", "Cu", "Cu", "Cu", "Cu", "Cu", "Cu", "Cu", "Cu", "Cu", "Cu", "Cu", "Cu", "Cu", "Co", "Cu", "Cu", "Cu", "Cu", "Cu", "Cu", "Cu", "Cu", "Cu", "Cu", "Cu", "Cu", "Cu", "Cu", "Cu", "Cu", "Cu", "Cu", "Cu", "Cu", "Cu", "Cu", "Cu", "Cu", "Cu", "Cu", "Cu", "Cu", "Cu", "Cu", "Cu", "Cu", "Cu", "Cu", "Cu"], "cell": [[7.1536, 0.0, 0.0], [0.0, 7.997968, 0.0], [1.758593, 0.866447, 18.300013]], "positions": [[3.561589, 0.943508, 14.14315], [5.346235, 2.50677, 15.276643], [3.557096, 4.092431, 15.820984], [3.557736, 1.653259, 16.701857], [5.344513, 3.299857, 17.554003], [7.162366, 0.013232, 0.029849], [1.796331, 1.59225, 0.788795], [3.584401, 3.2375, 1.652003], [3.583212, 0.804253, 2.528273], [1.770515, 2.37065, 3.064036], [1.758946, 7.978866, 4.170396], [5.356564, 2.489108, 13.007758], [3.566679, 4.076382, 12.47134], [3.568468, 1.640099, 11.578867], [5.358196, 3.279094, 10.734226], [1.781483, 0.860366, 9.985702], [3.570649, 2.461876, 9.169014], [5.359196, 4.063546, 8.348063], [1.784272, 1.64526, 7.600596], [3.573133, 3.281698, 6.756894], [3.574048, 0.847249, 5.845883], [1.786548, 2.437812, 5.329501], [5.351575, 4.940317, 14.145767], [7.136264, 6.505505, 15.275085], [5.346281, 8.091321, 15.815784], [5.345665, 5.651707, 16.702181], [7.132242, 7.296068, 17.551172], [1.798984, 4.011345, 0.023259], [3.585108, 5.590723, 0.790758], [5.369099, 7.242965, 1.636165], [5.377179, 4.798073, 2.526329], [3.584143, 6.386266, 3.063517], [3.578393, 3.954968, 4.18918], [7.143572, 6.487962, 13.006471], [5.355207, 8.075809, 12.472542], [5.356841, 5.639443, 11.577396], [7.146118, 7.277764, 10.731637], [3.569989, 4.859638, 9.984904], [5.358019, 6.462021, 9.164976], [7.148251, 8.064473, 8.344883], [3.572049, 5.644011, 7.59825], [5.362558, 7.285042, 6.752578], [5.358382, 4.848351, 5.858861], [3.573286, 6.445674, 5.327806], [7.14182, 0.942653, 14.143194], [1.769284, 2.50523, 15.274928], [7.13638, 4.092721, 15.820557], [7.133241, 1.652856, 16.701239], [1.767699, 3.298061, 17.549974], [3.585577, 0.012571, 0.018228], [5.373646, 1.592263, 0.788109], [7.160996, 3.234179, 1.634378], [7.160397, 0.800767, 2.454331], [5.397687, 2.36961, 3.06394], [5.398927, 7.978079, 4.170362], [1.778716, 2.489073, 13.006167], [7.144503, 4.077192, 12.47056], [7.144885, 1.639714, 11.577807], [1.780344, 3.279381, 10.732953], [5.358208, 0.860282, 9.985247], [7.147267, 2.462181, 9.167084], [1.783752, 4.064096, 8.347586], [5.359456, 1.64515, 7.600041], [7.149635, 3.284978, 6.757626], [7.151271, 0.849748, 5.853564], [5.361037, 2.43796, 5.329059], [1.774576, 4.944521, 14.143652], [3.555737, 6.504848, 15.275251], [1.770148, 8.092257, 15.829024], [1.768587, 5.652161, 16.706665], [3.557171, 7.296233, 17.551256], [5.372324, 4.011434, 0.023255], [7.162045, 5.58964, 0.792707], [1.799536, 7.243101, 1.636645], [1.789151, 4.798842, 2.525953], [7.160246, 6.413587, 3.056992], [7.156012, 3.969179, 4.196259], [3.568275, 6.48696, 13.006799], [1.778948, 8.075227, 12.473052], [1.779708, 5.639789, 11.576774], [3.569337, 7.278286, 10.732947], [7.14636, 4.860199, 9.982751], [1.783148, 6.462101, 9.16482], [3.57162, 8.063757, 8.344714], [7.148387, 5.645602, 7.599144], [1.78342, 7.285204, 6.752868], [1.79027, 4.847963, 5.85948], [7.151086, 6.429508, 5.326421]]}, "relaxed_by_dft_angstrom": {"symbols": ["Cu", "Cu", "Cu", "Cu", "Cu", "Cu", "Cu", "Cu", "Cu", "Cu", "Cu", "Cu", "Cu", "Cu", "Cu", "Cu", "Cu", "Cu", "Cu", "Cu", "Cu", "Cu", "Cu", "Cu", "Cu", "Cu", "Cu", "Cu", "Cu", "Cu", "Cu", "Cu", "Cu", "Cu", "Cu", "Cu", "Cu", "Cu", "Cu", "Cu", "Cu", "Cu", "Cu", "Cu", "Cu", "Cu", "Cu", "Cu", "Cu", "Cu", "Cu", "Cu", "Co", "Cu", "Cu", "Cu", "Cu", "Cu", "Cu", "Cu", "Cu", "Cu", "Cu", "Cu", "Cu", "Cu", "Cu", "Cu", "Cu", "Cu", "Cu", "Cu", "Cu", "Cu", "Cu", "Cu", "Cu", "Cu", "Cu", "Cu", "Cu", "Cu", "Cu", "Cu", "Cu", "Cu", "Cu", "Cu"], "cell": [[7.1536, 0.0, 0.0], [0.0, 7.997968, 0.0], [1.758593, 0.866447, 18.300013]], "positions": [[3.563378, 0.935017, 14.141144], [5.346788, 2.499294, 15.270673], [3.558757, 4.086933, 15.827026], [3.557571, 1.651661, 16.69844], [5.344837, 3.295455, 17.546465], [7.162229, 0.018161, 0.022342], [1.792406, 1.595558, 0.788941], [3.584023, 3.246152, 1.625418], [3.582809, 0.804179, 2.490139], [1.813119, 2.403656, 3.06395], [1.797848, 7.971396, 4.192795], [5.355763, 2.485122, 13.006344], [3.567112, 4.073107, 12.460371], [3.568027, 1.638329, 11.579466], [5.357833, 3.276491, 10.73269], [1.780669, 0.860637, 9.987067], [3.570596, 2.461902, 9.167124], [5.36005, 4.06377, 8.347577], [1.781351, 1.647281, 7.600451], [3.573043, 3.285458, 6.756103], [3.574181, 0.848526, 5.88184], [1.789374, 2.438285, 5.327876], [5.351458, 4.934788, 14.140416], [7.134325, 6.500028, 15.270526], [5.34695, 8.086779, 15.830975], [5.346196, 5.648972, 16.698577], [7.133863, 7.296323, 17.547823], [1.795124, 4.012836, 0.014364], [3.584951, 5.595351, 0.784776], [5.375931, 7.237911, 1.637776], [5.365883, 4.806911, 2.501721], [3.582851, 6.397356, 3.065288], [3.578244, 3.985765, 4.194833], [7.145105, 6.484239, 13.005568], [5.35559, 8.071243, 12.461122], [5.356638, 5.637831, 11.579175], [7.146231, 7.275983, 10.730973], [3.569869, 4.858704, 9.986208], [5.36006, 6.461595, 9.166372], [7.148527, 8.064108, 8.343152], [3.572087, 5.646738, 7.603723], [5.362791, 7.285244, 6.756414], [5.364416, 4.849305, 5.873875], [3.574133, 6.437666, 5.331831], [7.139789, 0.934874, 14.14051], [1.769963, 2.500622, 15.273397], [7.135484, 4.087303, 15.826113], [7.134337, 1.651636, 16.69776], [1.768059, 3.299162, 17.551781], [3.585802, 0.013299, 0.016373], [5.377358, 1.595659, 0.788553], [7.160512, 3.2481, 1.645311], [7.159494, 0.808488, 2.541557], [5.352802, 2.403892, 3.064156], [5.359009, 7.971861, 4.192346], [1.779477, 2.485793, 13.007949], [7.144151, 4.073011, 12.460457], [7.145578, 1.638837, 11.58035], [1.78082, 3.276344, 10.732894], [5.359055, 0.860561, 9.987288], [7.147579, 2.461851, 9.167568], [1.782984, 4.063473, 8.347428], [5.362749, 1.647377, 7.600947], [7.14982, 3.28257, 6.753961], [7.151175, 0.850918, 5.847997], [5.358323, 2.438259, 5.328155], [1.774963, 4.93532, 14.140292], [3.559355, 6.498879, 15.271521], [1.770557, 8.086945, 15.827909], [1.768829, 5.650363, 16.695599], [3.556124, 7.29624, 17.547911], [5.376044, 4.012868, 0.014261], [7.161806, 5.598599, 0.782893], [1.792202, 7.238109, 1.637176], [1.799566, 4.806499, 2.501993], [7.160382, 6.380103, 3.065549], [7.154738, 3.961039, 4.190848], [3.566808, 6.484563, 13.006518], [1.778895, 8.072209, 12.46013], [1.779923, 5.637861, 11.577879], [3.569255, 7.275029, 10.731651], [7.146489, 4.859113, 9.985481], [1.781423, 6.46136, 9.165624], [3.571388, 8.064581, 8.34952], [7.148824, 5.645128, 7.599609], [1.783267, 7.284911, 6.755918], [1.783691, 4.849402, 5.873326], [7.150366, 6.438598, 5.327504]]}}, {"cell": "Σ5(210) tilt boundary with one Co", "site": "in place of one Cu, 0.0 Å from site 4, 12 neighbours at 2.45–2.65 Å and the next at 3.45, +1.9 µB", "energy_from_the_grain_eV": -0.009, "dft_version": "0.2.0", "k_mesh": [5, 4, 2], "energy_eV": -582041.0137361612, "stress_GPa": [[1.6371, 0.0009, -0.0521], [0.0009, 2.1483, 0.0137], [-0.0521, 0.0137, 0.2379]], "total_site_moment_bohr_magnetons": 1.94, "start_made_by": "relaxation in the learned potential PET-OMat", "start_angstrom": {"symbols": ["Cu", "Cu", "Cu", "Cu", "Cu", "Cu", "Cu", "Cu", "Cu", "Cu", "Cu", "Cu", "Cu", "Cu", "Cu", "Cu", "Cu", "Cu", "Cu", "Cu", "Cu", "Cu", "Cu", "Cu", "Cu", "Cu", "Cu", "Cu", "Cu", "Cu", "Cu", "Cu", "Cu", "Cu", "Cu", "Cu", "Cu", "Cu", "Cu", "Cu", "Cu", "Cu", "Cu", "Cu", "Cu", "Cu", "Cu", "Cu", "Cu", "Cu", "Cu", "Cu", "Cu", "Cu", "Cu", "Cu", "Cu", "Cu", "Cu", "Cu", "Cu", "Cu", "Cu", "Cu", "Cu", "Cu", "Cu", "Cu", "Cu", "Cu", "Cu", "Cu", "Cu", "Co", "Cu", "Cu", "Cu", "Cu", "Cu", "Cu", "Cu", "Cu", "Cu", "Cu", "Cu", "Cu", "Cu", "Cu"], "cell": [[7.1536, 0.0, 0.0], [0.0, 7.997968, 0.0], [1.758593, 0.866447, 18.300013]], "positions": [[3.563582, 0.943489, 14.144529], [5.34648, 2.505846, 15.275319], [3.558833, 4.092311, 15.819666], [3.556943, 1.652959, 16.701946], [5.34321, 3.296973, 17.551481], [7.169882, 0.007858, 0.028077], [1.796316, 1.581009, 0.794299], [3.586479, 3.242558, 1.634165], [3.567783, 0.797195, 2.499258], [1.795327, 2.400935, 3.061094], [1.791055, 7.953122, 4.170374], [5.357398, 2.488141, 13.006282], [3.566556, 4.075705, 12.47584], [3.567763, 1.640493, 11.579056], [5.35776, 3.279282, 10.732816], [1.781488, 0.86054, 9.984447], [3.570246, 2.462456, 9.16672], [5.359814, 4.064691, 8.346002], [1.783533, 1.644726, 7.599401], [3.575134, 3.284694, 6.755192], [3.570088, 0.848032, 5.859727], [1.785513, 2.438086, 5.329736], [5.352018, 4.942321, 14.143628], [7.13366, 6.506856, 15.277273], [5.345571, 8.092476, 15.821142], [5.345647, 5.651567, 16.704662], [7.133167, 7.298569, 17.553517], [1.797134, 4.007976, 0.019185], [3.576862, 5.598855, 0.79044], [5.372789, 7.23971, 1.637689], [5.371104, 4.804265, 2.526385], [3.573199, 6.399099, 3.056618], [3.573019, 3.964966, 4.190932], [7.14359, 6.488027, 13.007517], [5.354799, 8.075292, 12.470208], [5.356618, 5.63892, 11.577758], [7.146229, 7.277901, 10.73345], [3.570055, 4.859731, 9.98537], [5.359088, 6.461308, 9.165468], [7.147641, 8.062416, 8.347456], [3.572789, 5.644454, 7.598499], [5.361523, 7.284483, 6.752801], [5.363004, 4.846529, 5.847316], [3.575248, 6.434709, 5.325822], [7.139696, 0.943383, 14.14318], [1.769344, 2.505626, 15.275377], [7.13531, 4.092352, 15.81907], [7.134274, 1.650834, 16.705013], [1.769454, 3.297254, 17.551184], [3.578142, 0.008205, 0.028996], [5.373838, 1.591758, 0.784232], [7.158828, 3.242955, 1.634481], [7.175088, 0.797239, 2.499517], [5.371893, 2.380254, 3.058939], [5.366811, 7.972638, 4.186035], [1.777615, 2.488334, 13.006821], [7.14448, 4.076707, 12.472469], [7.145581, 1.639786, 11.576991], [1.781056, 3.27958, 10.733849], [5.358099, 0.860988, 9.984937], [7.147702, 2.462478, 9.166112], [1.783525, 4.063514, 8.347893], [5.360524, 1.645477, 7.600264], [7.147593, 3.284767, 6.75496], [7.155173, 0.848169, 5.858941], [5.361953, 2.431936, 5.326448], [1.774013, 4.944762, 14.144752], [3.558765, 6.504628, 15.278028], [1.771425, 8.091206, 15.818284], [1.768614, 5.651835, 16.704021], [3.556092, 7.301964, 17.560205], [5.374099, 4.015797, 0.022225], [7.170383, 5.598668, 0.790196], [1.795903, 7.227654, 1.636631], [1.795008, 4.814445, 2.505141], [7.170611, 6.39854, 3.056247], [7.16153, 3.964886, 4.190416], [3.567832, 6.486633, 13.006853], [1.779175, 8.074856, 12.472848], [1.779697, 5.638991, 11.578443], [3.569243, 7.278272, 10.733098], [7.14628, 4.859809, 9.984849], [1.782407, 6.460949, 9.166627], [3.571908, 8.062512, 8.347371], [7.147894, 5.644486, 7.598489], [1.784417, 7.284097, 6.753483], [1.785813, 4.847986, 5.863924], [7.149169, 6.434933, 5.325318]]}, "relaxed_by_dft_angstrom": {"symbols": ["Cu", "Cu", "Cu", "Cu", "Cu", "Cu", "Cu", "Cu", "Cu", "Cu", "Cu", "Cu", "Cu", "Cu", "Cu", "Cu", "Cu", "Cu", "Cu", "Cu", "Cu", "Cu", "Cu", "Cu", "Cu", "Cu", "Cu", "Cu", "Cu", "Cu", "Cu", "Cu", "Cu", "Cu", "Cu", "Cu", "Cu", "Cu", "Cu", "Cu", "Cu", "Cu", "Cu", "Cu", "Cu", "Cu", "Cu", "Cu", "Cu", "Cu", "Cu", "Cu", "Cu", "Cu", "Cu", "Cu", "Cu", "Cu", "Cu", "Cu", "Cu", "Cu", "Cu", "Cu", "Cu", "Cu", "Cu", "Cu", "Cu", "Cu", "Cu", "Cu", "Cu", "Co", "Cu", "Cu", "Cu", "Cu", "Cu", "Cu", "Cu", "Cu", "Cu", "Cu", "Cu", "Cu", "Cu", "Cu"], "cell": [[7.1536, 0.0, 0.0], [0.0, 7.997968, 0.0], [1.758593, 0.866447, 18.300013]], "positions": [[3.563274, 0.934674, 14.141224], [5.344938, 2.498676, 15.270429], [3.558756, 4.087173, 15.828008], [3.557502, 1.65071, 16.700838], [5.344817, 3.299667, 17.545218], [7.16243, 0.016317, 0.016315], [1.796642, 1.600618, 0.783716], [3.58299, 3.243517, 1.63383], [3.584916, 0.808953, 2.505989], [1.794541, 2.3922, 3.062173], [1.7901, 7.968017, 4.192639], [5.355997, 2.484233, 13.005744], [3.567316, 4.072427, 12.462709], [3.568534, 1.638844, 11.578853], [5.357558, 3.276555, 10.732148], [1.781314, 0.85994, 9.986521], [3.570202, 2.462637, 9.166768], [5.360085, 4.064938, 8.345891], [1.783533, 1.64757, 7.601165], [3.57342, 3.286583, 6.754309], [3.573073, 0.851267, 5.877482], [1.785531, 2.43739, 5.327456], [5.351205, 4.935829, 14.140839], [7.135251, 6.497738, 15.270884], [5.347512, 8.085511, 15.825611], [5.346506, 5.650197, 16.697404], [7.133366, 7.297368, 17.545967], [1.797262, 4.018462, 0.018169], [3.584947, 5.598538, 0.786705], [5.372462, 7.244537, 1.634959], [5.371217, 4.803552, 2.498263], [3.589323, 6.391274, 3.06871], [3.579087, 3.969999, 4.193281], [7.14472, 6.484176, 13.006065], [5.355277, 8.071118, 12.460085], [5.356985, 5.636753, 11.580735], [7.146218, 7.274993, 10.732508], [3.569782, 4.858304, 9.987313], [5.359012, 6.460099, 9.168442], [7.148196, 8.063195, 8.348384], [3.571885, 5.646192, 7.603377], [5.361178, 7.284079, 6.756541], [5.362631, 4.849456, 5.867322], [3.573481, 6.437274, 5.331995], [7.140025, 0.936141, 14.13969], [1.771947, 2.498741, 15.270255], [7.135407, 4.085747, 15.823661], [7.134394, 1.652429, 16.697034], [1.768337, 3.299558, 17.545122], [3.58557, 0.016011, 0.016733], [5.373227, 1.599872, 0.784875], [7.161535, 3.243231, 1.633312], [7.157169, 0.808821, 2.506127], [5.371478, 2.399234, 3.063573], [5.366443, 7.976961, 4.196683], [1.779215, 2.484101, 13.005566], [7.143999, 4.072385, 12.462476], [7.14506, 1.638605, 11.578827], [1.781253, 3.276805, 10.732895], [5.358374, 0.859858, 9.986617], [7.147998, 2.462811, 9.166846], [1.783044, 4.064094, 8.345887], [5.36053, 1.648667, 7.60357], [7.149335, 3.286463, 6.753862], [7.151928, 0.851573, 5.877095], [5.362036, 2.433789, 5.328487], [1.775275, 4.935473, 14.14015], [3.558239, 6.497121, 15.269305], [1.769994, 8.085546, 15.824852], [1.768554, 5.649978, 16.697238], [3.556397, 7.297128, 17.545955], [5.374129, 4.013646, 0.014281], [7.161773, 5.598501, 0.786863], [1.795321, 7.245461, 1.6424], [1.794121, 4.807051, 2.510854], [7.153726, 6.391384, 3.06923], [7.154046, 3.969582, 4.19315], [3.567476, 6.48383, 13.004765], [1.779349, 8.071392, 12.459607], [1.779861, 5.636844, 11.580498], [3.569343, 7.275316, 10.732033], [7.146698, 4.858221, 9.987729], [1.78237, 6.460058, 9.16894], [3.571731, 8.063421, 8.349008], [7.149082, 5.64597, 7.603768], [1.784874, 7.283495, 6.758411], [1.785649, 4.848887, 5.867874], [7.15091, 6.437926, 5.332635]]}}, {"cell": "clean Σ9(221) tilt boundary", "dft_version": "0.2.0", "k_mesh": [4, 4, 2], "energy_eV": -636592.3994712739, "stress_GPa": [[0.9708, -0.0, -0.0], [-0.0, -0.3315, -0.0619], [-0.0, -0.0619, -0.0917]], "total_site_moment_bohr_magnetons": 0.0, "start_made_by": "relaxation in the learned potential PET-OMat", "start_angstrom": {"symbols": ["Cu", "Cu", "Cu", "Cu", "Cu", "Cu", "Cu", "Cu", "Cu", "Cu", "Cu", "Cu", "Cu", "Cu", "Cu", "Cu", "Cu", "Cu", "Cu", "Cu", "Cu", "Cu", "Cu", "Cu", "Cu", "Cu", "Cu", "Cu", "Cu", "Cu", "Cu", "Cu", "Cu", "Cu", "Cu", "Cu", "Cu", "Cu", "Cu", "Cu", "Cu", "Cu", "Cu", "Cu", "Cu", "Cu", "Cu", "Cu", "Cu", "Cu", "Cu", "Cu", "Cu", "Cu", "Cu", "Cu", "Cu", "Cu", "Cu", "Cu", "Cu", "Cu", "Cu", "Cu", "Cu", "Cu", "Cu", "Cu", "Cu", "Cu", "Cu", "Cu", "Cu", "Cu", "Cu", "Cu", "Cu", "Cu", "Cu", "Cu", "Cu", "Cu", "Cu", "Cu", "Cu", "Cu", "Cu", "Cu", "Cu", "Cu", "Cu", "Cu", "Cu", "Cu", "Cu", "Cu"], "cell": [[7.587539, -0.0, -0.0], [-0.0, 7.587539, -0.0], [-0.0, 2.402721, 19.598203]], "positions": [[5.68812, 9.375625, 15.15162], [6.95271, 3.921961, 15.783178], [5.68812, 6.052104, 16.300645], [6.95271, 8.132839, 16.919518], [5.68812, 2.650113, 17.546011], [6.95271, 4.77967, 18.116128], [5.68812, 6.873918, 18.711357], [6.95271, 8.972831, 19.317715], [0.629761, 1.107482, 0.306869], [1.894351, 3.206395, 0.913228], [0.629761, 5.300643, 1.508456], [1.894351, 7.430201, 2.078573], [0.629761, 1.947474, 2.705067], [1.894351, 4.02821, 3.323939], [0.629761, 6.158352, 3.841406], [1.894351, 0.704688, 4.472964], [6.95271, 7.332763, 14.467547], [6.95271, 3.095107, 13.490438], [5.68812, 5.159107, 13.942937], [0.629761, 6.926762, 12.363475], [6.95271, 8.973816, 11.868933], [0.629761, 3.618457, 11.425226], [6.95271, 5.651525, 10.679329], [0.629761, 7.741264, 10.023437], [6.95271, 2.33905, 9.601147], [0.629761, 4.428788, 8.945255], [6.95271, 6.461857, 8.199358], [0.629761, 1.106497, 7.755652], [6.95271, 3.153552, 7.26111], [1.894351, 4.921206, 5.681647], [0.629761, 6.985206, 6.134146], [0.629761, 2.74755, 5.157038], [0.629761, 9.375625, 15.15162], [1.894351, 3.921961, 15.783178], [0.629761, 6.052104, 16.300645], [1.894351, 8.132839, 16.919518], [0.629761, 2.650113, 17.546011], [1.894351, 4.77967, 18.116128], [0.629761, 6.873918, 18.711357], [1.894351, 8.972831, 19.317715], [3.15894, 1.107482, 0.306869], [4.42353, 3.206395, 0.913228], [3.15894, 5.300643, 1.508456], [4.42353, 7.430201, 2.078573], [3.15894, 1.947474, 2.705067], [4.42353, 4.02821, 3.323939], [3.15894, 6.158352, 3.841406], [4.42353, 0.704688, 4.472964], [1.894351, 7.332763, 14.467547], [1.894351, 3.095107, 13.490438], [0.629761, 5.159107, 13.942937], [3.15894, 6.926762, 12.363475], [1.894351, 8.973816, 11.868933], [3.15894, 3.618457, 11.425226], [1.894351, 5.651525, 10.679329], [3.15894, 7.741264, 10.023437], [1.894351, 2.33905, 9.601147], [3.15894, 4.428788, 8.945255], [1.894351, 6.461857, 8.199358], [3.15894, 1.106497, 7.755652], [1.894351, 3.153552, 7.26111], [4.42353, 4.921206, 5.681647], [3.15894, 6.985206, 6.134146], [3.15894, 2.74755, 5.157038], [3.15894, 9.375625, 15.15162], [4.42353, 3.921961, 15.783178], [3.15894, 6.052104, 16.300645], [4.42353, 8.132839, 16.919518], [3.15894, 2.650113, 17.546011], [4.42353, 4.77967, 18.116128], [3.15894, 6.873918, 18.711357], [4.42353, 8.972831, 19.317715], [5.68812, 1.107482, 0.306869], [6.95271, 3.206395, 0.913228], [5.68812, 5.300643, 1.508456], [6.95271, 7.430201, 2.078573], [5.68812, 1.947474, 2.705067], [6.95271, 4.02821, 3.323939], [5.68812, 6.158352, 3.841406], [6.95271, 0.704688, 4.472964], [4.42353, 7.332763, 14.467547], [4.42353, 3.095107, 13.490438], [3.15894, 5.159107, 13.942937], [5.68812, 6.926762, 12.363475], [4.42353, 8.973816, 11.868933], [5.68812, 3.618457, 11.425226], [4.42353, 5.651525, 10.679329], [5.68812, 7.741264, 10.023437], [4.42353, 2.33905, 9.601147], [5.68812, 4.428788, 8.945255], [4.42353, 6.461857, 8.199358], [5.68812, 1.106497, 7.755652], [4.42353, 3.153552, 7.26111], [6.95271, 4.921206, 5.681647], [5.68812, 6.985206, 6.134146], [5.68812, 2.74755, 5.157038]]}, "relaxed_by_dft_angstrom": {"symbols": ["Cu", "Cu", "Cu", "Cu", "Cu", "Cu", "Cu", "Cu", "Cu", "Cu", "Cu", "Cu", "Cu", "Cu", "Cu", "Cu", "Cu", "Cu", "Cu", "Cu", "Cu", "Cu", "Cu", "Cu", "Cu", "Cu", "Cu", "Cu", "Cu", "Cu", "Cu", "Cu", "Cu", "Cu", "Cu", "Cu", "Cu", "Cu", "Cu", "Cu", "Cu", "Cu", "Cu", "Cu", "Cu", "Cu", "Cu", "Cu", "Cu", "Cu", "Cu", "Cu", "Cu", "Cu", "Cu", "Cu", "Cu", "Cu", "Cu", "Cu", "Cu", "Cu", "Cu", "Cu", "Cu", "Cu", "Cu", "Cu", "Cu", "Cu", "Cu", "Cu", "Cu", "Cu", "Cu", "Cu", "Cu", "Cu", "Cu", "Cu", "Cu", "Cu", "Cu", "Cu", "Cu", "Cu", "Cu", "Cu", "Cu", "Cu", "Cu", "Cu", "Cu", "Cu", "Cu", "Cu"], "cell": [[7.587539, 0.0, 0.0], [0.0, 7.587539, 0.0], [0.0, 2.402721, 19.598203]], "positions": [[5.68812, 9.375625, 15.15162], [6.95271, 3.921961, 15.783178], [5.68812, 6.052104, 16.300645], [6.95271, 8.132839, 16.919518], [5.68812, 2.650113, 17.546011], [6.95271, 4.77967, 18.116128], [5.68812, 6.873918, 18.711357], [6.95271, 8.972831, 19.317715], [0.629761, 1.107482, 0.306869], [1.894351, 3.206395, 0.913228], [0.629761, 5.300643, 1.508456], [1.894351, 7.430201, 2.078573], [0.629761, 1.947474, 2.705067], [1.894351, 4.02821, 3.323939], [0.629761, 6.158352, 3.841406], [1.894351, 0.704688, 4.472964], [6.95271, 7.332763, 14.467547], [6.95271, 3.095107, 13.490438], [5.68812, 5.159107, 13.942937], [0.629761, 6.926762, 12.363475], [6.95271, 8.973816, 11.868933], [0.629761, 3.618457, 11.425226], [6.95271, 5.651525, 10.679329], [0.629761, 7.741264, 10.023437], [6.95271, 2.33905, 9.601147], [0.629761, 4.428788, 8.945255], [6.95271, 6.461857, 8.199358], [0.629761, 1.106497, 7.755652], [6.95271, 3.153552, 7.26111], [1.894351, 4.921206, 5.681647], [0.629761, 6.985206, 6.134146], [0.629761, 2.74755, 5.157038], [0.629761, 9.375625, 15.15162], [1.894351, 3.921961, 15.783178], [0.629761, 6.052104, 16.300645], [1.894351, 8.132839, 16.919518], [0.629761, 2.650113, 17.546011], [1.894351, 4.77967, 18.116128], [0.629761, 6.873918, 18.711357], [1.894351, 8.972831, 19.317715], [3.15894, 1.107482, 0.306869], [4.42353, 3.206395, 0.913228], [3.15894, 5.300643, 1.508456], [4.42353, 7.430201, 2.078573], [3.15894, 1.947474, 2.705067], [4.42353, 4.02821, 3.323939], [3.15894, 6.158352, 3.841406], [4.42353, 0.704688, 4.472964], [1.894351, 7.332763, 14.467547], [1.894351, 3.095107, 13.490438], [0.629761, 5.159107, 13.942937], [3.15894, 6.926762, 12.363475], [1.894351, 8.973816, 11.868933], [3.15894, 3.618457, 11.425226], [1.894351, 5.651525, 10.679329], [3.15894, 7.741264, 10.023437], [1.894351, 2.33905, 9.601147], [3.15894, 4.428788, 8.945255], [1.894351, 6.461857, 8.199358], [3.15894, 1.106497, 7.755652], [1.894351, 3.153552, 7.26111], [4.42353, 4.921206, 5.681647], [3.15894, 6.985206, 6.134146], [3.15894, 2.74755, 5.157038], [3.15894, 9.375625, 15.15162], [4.42353, 3.921961, 15.783178], [3.15894, 6.052104, 16.300645], [4.42353, 8.132839, 16.919518], [3.15894, 2.650113, 17.546011], [4.42353, 4.77967, 18.116128], [3.15894, 6.873918, 18.711357], [4.42353, 8.972831, 19.317715], [5.68812, 1.107482, 0.306869], [6.95271, 3.206395, 0.913228], [5.68812, 5.300643, 1.508456], [6.95271, 7.430201, 2.078573], [5.68812, 1.947474, 2.705067], [6.95271, 4.02821, 3.323939], [5.68812, 6.158352, 3.841406], [6.95271, 0.704688, 4.472964], [4.42353, 7.332763, 14.467547], [4.42353, 3.095107, 13.490438], [3.15894, 5.159107, 13.942937], [5.68812, 6.926762, 12.363475], [4.42353, 8.973816, 11.868933], [5.68812, 3.618457, 11.425226], [4.42353, 5.651525, 10.679329], [5.68812, 7.741264, 10.023437], [4.42353, 2.33905, 9.601147], [5.68812, 4.428788, 8.945255], [4.42353, 6.461857, 8.199358], [5.68812, 1.106497, 7.755652], [4.42353, 3.153552, 7.26111], [6.95271, 4.921206, 5.681647], [5.68812, 6.985206, 6.134146], [5.68812, 2.74755, 5.157038]]}}, {"cell": "Σ9(221) tilt boundary with one Co", "site": "in place of one Cu, 0.0 Å from site 11, with like sites only 2.51 Å apart, 12 neighbours at 2.51–2.57 Å and the next at 3.55, +1.9 µB", "energy_from_the_grain_eV": -0.014, "dft_version": "0.2.0", "k_mesh": [4, 4, 2], "energy_eV": -635092.1941572839, "stress_GPa": [[0.8815, -0.0, -0.0], [-0.0, -0.4817, -0.0749], [-0.0, -0.0749, -0.2057]], "total_site_moment_bohr_magnetons": 1.91, "start_made_by": "relaxation in the learned potential PET-OMat", "start_angstrom": {"symbols": ["Cu", "Cu", "Cu", "Cu", "Cu", "Cu", "Cu", "Cu", "Cu", "Cu", "Cu", "Cu", "Cu", "Cu", "Cu", "Cu", "Cu", "Cu", "Cu", "Cu", "Cu", "Cu", "Cu", "Cu", "Cu", "Cu", "Cu", "Cu", "Cu", "Cu", "Cu", "Cu", "Cu", "Cu", "Cu", "Cu", "Cu", "Cu", "Cu", "Cu", "Cu", "Cu", "Cu", "Cu", "Cu", "Cu", "Cu", "Cu", "Cu", "Cu", "Cu", "Cu", "Cu", "Cu", "Cu", "Cu", "Cu", "Cu", "Cu", "Cu", "Cu", "Cu", "Cu", "Cu", "Cu", "Cu", "Cu", "Cu", "Cu", "Cu", "Cu", "Cu", "Cu", "Cu", "Cu", "Cu", "Co", "Cu", "Cu", "Cu", "Cu", "Cu", "Cu", "Cu", "Cu", "Cu", "Cu", "Cu", "Cu", "Cu", "Cu", "Cu", "Cu", "Cu", "Cu", "Cu"], "cell": [[7.587539, 0.0, 0.0], [0.0, 7.587539, 0.0], [0.0, 2.402721, 19.598203]], "positions": [[5.689064, 9.379346, 15.159221], [6.953703, 3.926879, 15.790128], [5.689064, 6.056332, 16.308964], [6.953759, 8.136414, 16.928527], [5.689064, 2.655858, 17.55574], [6.953968, 4.7836, 18.124491], [5.689064, 6.877319, 18.720725], [6.953948, 8.977056, 19.325276], [0.631441, 1.110652, 0.311907], [1.895295, 3.20729, 0.920281], [0.628897, 5.303833, 1.514632], [1.895295, 7.433927, 2.083503], [0.620843, 1.949706, 2.70961], [1.895295, 4.026455, 3.330046], [0.6285, 6.15771, 3.843482], [1.895295, 0.709049, 4.473511], [6.95403, 7.336177, 14.475292], [6.953196, 3.099697, 13.496809], [5.689064, 5.164334, 13.950147], [0.630749, 6.934143, 12.369081], [6.953627, 8.979583, 11.873353], [0.630727, 3.623768, 11.43057], [6.954164, 5.657966, 10.684495], [0.630724, 7.74669, 10.026201], [6.953967, 2.345003, 9.605613], [0.630478, 4.435532, 8.949293], [6.953779, 6.46888, 8.200204], [0.630288, 1.112794, 7.75701], [6.949338, 3.159875, 7.26459], [1.895295, 4.925897, 5.682672], [0.629535, 6.991995, 6.133609], [0.630421, 2.747354, 5.164251], [0.630401, 9.379782, 15.159179], [1.895295, 3.926075, 15.788518], [0.63109, 6.055856, 16.307603], [1.895295, 8.135936, 16.926863], [0.630375, 2.653798, 17.551993], [1.895295, 4.783683, 18.122636], [0.629887, 6.87579, 18.721495], [1.895295, 8.975898, 19.324245], [3.159148, 1.110652, 0.311907], [4.430206, 3.202761, 0.928883], [3.161692, 5.303833, 1.514632], [4.430638, 7.442416, 2.086], [3.169746, 1.949706, 2.70961], [4.431332, 4.017125, 3.325162], [3.162089, 6.15771, 3.843482], [4.43209, 0.709468, 4.461973], [1.895295, 7.336807, 14.474122], [1.895295, 3.097714, 13.495842], [0.630824, 5.163754, 13.946885], [3.15984, 6.934143, 12.369081], [1.895295, 8.980182, 11.869484], [3.159863, 3.623768, 11.43057], [1.895295, 5.657539, 10.686163], [3.159865, 7.74669, 10.026201], [1.895295, 2.345656, 9.602441], [3.160111, 4.435532, 8.949293], [1.895295, 6.466209, 8.202289], [3.160301, 1.112794, 7.75701], [1.895295, 3.161108, 7.262697], [4.424177, 4.924006, 5.682783], [3.161055, 6.991995, 6.133609], [3.160168, 2.747354, 5.164251], [3.160188, 9.379782, 15.159179], [4.424426, 3.926879, 15.790128], [3.159499, 6.055856, 16.307603], [4.424369, 8.136414, 16.928527], [3.160214, 2.653798, 17.551993], [4.42416, 4.7836, 18.124491], [3.160702, 6.87579, 18.721495], [4.42418, 8.977056, 19.325276], [5.689064, 1.116013, 0.323046], [6.947922, 3.202761, 0.928883], [5.689064, 5.304498, 1.513348], [6.947491, 7.442416, 2.086], [5.689064, 1.94611, 2.705617], [6.946797, 4.017125, 3.325162], [5.689064, 6.153889, 3.843858], [6.946038, 0.709468, 4.461973], [4.424098, 7.336177, 14.475292], [4.424932, 3.099697, 13.496809], [3.159765, 5.163754, 13.946885], [5.689064, 6.932733, 12.370286], [4.424502, 8.979583, 11.873353], [5.689064, 3.624255, 11.430592], [4.423964, 5.657966, 10.684495], [5.689064, 7.746178, 10.029357], [4.424161, 2.345003, 9.605613], [5.689064, 4.436554, 8.950828], [4.42435, 6.46888, 8.200204], [5.689064, 1.10968, 7.762366], [4.428791, 3.159875, 7.26459], [6.953951, 4.924006, 5.682783], [5.689064, 6.9912, 6.133324], [5.689064, 2.745244, 5.145337]]}, "relaxed_by_dft_angstrom": {"symbols": ["Cu", "Cu", "Cu", "Cu", "Cu", "Cu", "Cu", "Cu", "Cu", "Cu", "Cu", "Cu", "Cu", "Cu", "Cu", "Cu", "Cu", "Cu", "Cu", "Cu", "Cu", "Cu", "Cu", "Cu", "Cu", "Cu", "Cu", "Cu", "Cu", "Cu", "Cu", "Cu", "Cu", "Cu", "Cu", "Cu", "Cu", "Cu", "Cu", "Cu", "Cu", "Cu", "Cu", "Cu", "Cu", "Cu", "Cu", "Cu", "Cu", "Cu", "Cu", "Cu", "Cu", "Cu", "Cu", "Cu", "Cu", "Cu", "Cu", "Cu", "Cu", "Cu", "Cu", "Cu", "Cu", "Cu", "Cu", "Cu", "Cu", "Cu", "Cu", "Cu", "Cu", "Cu", "Cu", "Cu", "Co", "Cu", "Cu", "Cu", "Cu", "Cu", "Cu", "Cu", "Cu", "Cu", "Cu", "Cu", "Cu", "Cu", "Cu", "Cu", "Cu", "Cu", "Cu", "Cu"], "cell": [[7.587539, 0.0, 0.0], [0.0, 7.587539, 0.0], [0.0, 2.402721, 19.598203]], "positions": [[5.689064, 9.382886, 15.152641], [6.953779, 3.925134, 15.786511], [5.689064, 6.055007, 16.310508], [6.953893, 8.140975, 16.923553], [5.689064, 2.654245, 17.545089], [6.954378, 4.783487, 18.122325], [5.689064, 6.878727, 18.712649], [6.95357, 8.976293, 19.321446], [0.629448, 1.108941, 0.312408], [1.895295, 3.206956, 0.918313], [0.63177, 5.302527, 1.508632], [1.895295, 7.431106, 2.086422], [0.631584, 1.946137, 2.711225], [1.895295, 4.033889, 3.322858], [0.631242, 6.162832, 3.84809], [1.895295, 0.70377, 4.484936], [6.954126, 7.33307, 14.483838], [6.953341, 3.109243, 13.490305], [5.689064, 5.169387, 13.959626], [0.630968, 6.936843, 12.373007], [6.953713, 8.984326, 11.86917], [0.630755, 3.620143, 11.418275], [6.953959, 5.658957, 10.684399], [0.630916, 7.749933, 10.035425], [6.95363, 2.342208, 9.600654], [0.630532, 4.432099, 8.951076], [6.953801, 6.471684, 8.219013], [0.630541, 1.106226, 7.764349], [6.952764, 3.154063, 7.26274], [1.895295, 4.917099, 5.672511], [0.632075, 6.975186, 6.147913], [0.629185, 2.754462, 5.149698], [0.630894, 9.384893, 15.154513], [1.895295, 3.92583, 15.786413], [0.631082, 6.054686, 16.310375], [1.895295, 8.140824, 16.92267], [0.631439, 2.654729, 17.548652], [1.895295, 4.783767, 18.124466], [0.631822, 6.879518, 18.712522], [1.895295, 8.978914, 19.322998], [3.161142, 1.108941, 0.312408], [4.423167, 3.208373, 0.916534], [3.158819, 5.302527, 1.508632], [4.423685, 7.430408, 2.084215], [3.159005, 1.946137, 2.711225], [4.423605, 4.033745, 3.323642], [3.159348, 6.162832, 3.84809], [4.422863, 0.700705, 4.481534], [1.895295, 7.333323, 14.483726], [1.895295, 3.108225, 13.490643], [0.630989, 5.168946, 13.957954], [3.159622, 6.936843, 12.373007], [1.895295, 8.984644, 11.868239], [3.159835, 3.620143, 11.418275], [1.895295, 5.657772, 10.685895], [3.159674, 7.749933, 10.035425], [1.895295, 2.342604, 9.598963], [3.160058, 4.432099, 8.951076], [1.895295, 6.470215, 8.222166], [3.160048, 1.106226, 7.764349], [1.895295, 3.15489, 7.260055], [4.425005, 4.918987, 5.675735], [3.158515, 6.975186, 6.147913], [3.161404, 2.754462, 5.149698], [3.159695, 9.384893, 15.154513], [4.424349, 3.925134, 15.786511], [3.159507, 6.054686, 16.310375], [4.424236, 8.140975, 16.923553], [3.159151, 2.654729, 17.548652], [4.42375, 4.783487, 18.122325], [3.158768, 6.879518, 18.712522], [4.424559, 8.976293, 19.321446], [5.689064, 1.10765, 0.307653], [6.954961, 3.208373, 0.916534], [5.689064, 5.299671, 1.509977], [6.954444, 7.430408, 2.084215], [5.689064, 1.945621, 2.710797], [6.954523, 4.033745, 3.323642], [5.689064, 6.164776, 3.846564], [6.955265, 0.700705, 4.481534], [4.424002, 7.33307, 14.483838], [4.424788, 3.109243, 13.490305], [3.1596, 5.168946, 13.957954], [5.689064, 6.936255, 12.373944], [4.424415, 8.984326, 11.86917], [5.689064, 3.621142, 11.417515], [4.424169, 5.658957, 10.684399], [5.689064, 7.74892, 10.036372], [4.424498, 2.342208, 9.600654], [5.689064, 4.433025, 8.950971], [4.424327, 6.471684, 8.219013], [5.689064, 1.105978, 7.767761], [4.425365, 3.154063, 7.26274], [6.953124, 4.918987, 5.675735], [5.689064, 6.978126, 6.146731], [5.689064, 2.754335, 5.149304]]}}, {"cell": "Σ9(221) tilt boundary with one Co", "site": "in place of one Cu, 0.0 Å from site 9, with like sites only 2.53 Å apart, 12 neighbours at 2.47–2.56 Å and the next at 3.48, +1.9 µB", "energy_from_the_grain_eV": 0.001, "dft_version": "0.2.0", "k_mesh": [4, 4, 2], "energy_eV": -635092.1788935555, "stress_GPa": [[0.8636, -0.0, -0.0], [-0.0, -0.4517, -0.057], [-0.0, -0.057, -0.246]], "total_site_moment_bohr_magnetons": 1.96, "start_made_by": "relaxation in the learned potential PET-OMat", "start_angstrom": {"symbols": ["Cu", "Cu", "Cu", "Cu", "Cu", "Cu", "Cu", "Cu", "Cu", "Cu", "Cu", "Cu", "Cu", "Cu", "Cu", "Cu", "Cu", "Cu", "Cu", "Cu", "Cu", "Cu", "Cu", "Cu", "Cu", "Cu", "Cu", "Cu", "Cu", "Cu", "Cu", "Cu", "Cu", "Cu", "Cu", "Cu", "Cu", "Cu", "Cu", "Cu", "Cu", "Cu", "Cu", "Cu", "Cu", "Cu", "Cu", "Cu", "Cu", "Cu", "Cu", "Cu", "Cu", "Cu", "Cu", "Cu", "Cu", "Cu", "Cu", "Cu", "Cu", "Cu", "Cu", "Cu", "Cu", "Cu", "Cu", "Cu", "Cu", "Cu", "Cu", "Cu", "Cu", "Cu", "Cu", "Cu", "Cu", "Cu", "Cu", "Cu", "Cu", "Cu", "Cu", "Cu", "Cu", "Cu", "Cu", "Cu", "Co", "Cu", "Cu", "Cu", "Cu", "Cu", "Cu", "Cu"], "cell": [[7.587539, 0.0, 0.0], [0.0, 7.587539, 0.0], [0.0, 2.402721, 19.598203]], "positions": [[5.689335, 9.384478, 15.153354], [6.95327, 3.929403, 15.787314], [5.688801, 6.060489, 16.30558], [6.953527, 8.141069, 16.922399], [5.688892, 2.658111, 17.549685], [6.953503, 4.787482, 18.120634], [5.689065, 6.881932, 18.716285], [6.953582, 8.980333, 19.321682], [0.630705, 1.114968, 0.311286], [1.895002, 3.213452, 0.917327], [0.630705, 5.308345, 1.511833], [1.895125, 7.437299, 2.084143], [0.630705, 1.95423, 2.711242], [1.894795, 4.036422, 3.327454], [0.630705, 6.16567, 3.847328], [1.896435, 0.712263, 4.4803], [6.953538, 7.341018, 14.469522], [6.954283, 3.105948, 13.490241], [5.689365, 5.166058, 13.948295], [0.630705, 6.923809, 12.365949], [6.957827, 8.971913, 11.879269], [0.630705, 3.612689, 11.422321], [6.950527, 5.649647, 10.6832], [0.630705, 7.738843, 10.029469], [6.944479, 2.330167, 9.603837], [0.630705, 4.420994, 8.951199], [6.951482, 6.456063, 8.20798], [0.630705, 1.106253, 7.762235], [6.953605, 3.150313, 7.263031], [1.895087, 4.926671, 5.688393], [0.630705, 6.990243, 6.14228], [0.630705, 2.755223, 5.160705], [0.630705, 9.384646, 15.152764], [1.895679, 3.929403, 15.787314], [0.630705, 6.06015, 16.303342], [1.895422, 8.141069, 16.922399], [0.630705, 2.657883, 17.549109], [1.895446, 4.787482, 18.120634], [0.630705, 6.881708, 18.714379], [1.895366, 8.980333, 19.321682], [3.159857, 1.11491, 0.311595], [4.424474, 3.213744, 0.918175], [3.15987, 5.307939, 1.513569], [4.424474, 7.436876, 2.083611], [3.159637, 1.954731, 2.709594], [4.424474, 4.036741, 3.329989], [3.159869, 6.165637, 3.848256], [4.424474, 0.710303, 4.476596], [1.895411, 7.341018, 14.469522], [1.894665, 3.105948, 13.490241], [0.630705, 5.16519, 13.949909], [3.161134, 6.9301, 12.367599], [1.891122, 8.971913, 11.879269], [3.165894, 3.598814, 11.412654], [1.898421, 5.649647, 10.6832], [3.1682, 7.749243, 10.033022], [1.904469, 2.330167, 9.603837], [3.164695, 4.411838, 8.959589], [1.897466, 6.456063, 8.20798], [3.168721, 1.106452, 7.779198], [1.895343, 3.150313, 7.263031], [4.424474, 4.9258, 5.693122], [3.158563, 6.993, 6.142424], [3.161983, 2.757268, 5.159412], [3.159613, 9.384478, 15.153354], [4.424474, 3.929565, 15.785314], [3.160147, 6.060489, 16.30558], [4.424474, 8.141475, 16.923663], [3.160057, 2.658111, 17.549685], [4.424474, 4.787066, 18.12033], [3.159883, 6.881932, 18.716285], [4.424474, 8.980304, 19.322162], [5.689092, 1.11491, 0.311595], [6.953946, 3.213452, 0.917327], [5.689078, 5.307939, 1.513569], [6.953824, 7.437299, 2.084143], [5.689311, 1.954731, 2.709594], [6.954154, 4.036422, 3.327454], [5.68908, 6.165637, 3.848256], [6.952513, 0.712263, 4.4803], [4.424474, 7.341522, 14.470978], [4.424474, 3.102235, 13.488996], [3.159583, 5.166058, 13.948295], [5.687815, 6.9301, 12.367599], [4.424474, 8.979823, 11.863774], [5.683054, 3.598814, 11.412654], [4.424474, 5.648498, 10.688816], [5.680748, 7.749243, 10.033022], [4.424474, 2.33761, 9.605119], [5.684254, 4.411838, 8.959589], [4.424474, 6.447678, 8.206454], [5.680228, 1.106452, 7.779198], [4.424474, 3.148096, 7.272694], [6.953862, 4.926671, 5.688393], [5.690386, 6.993, 6.142424], [5.686965, 2.757268, 5.159412]]}, "relaxed_by_dft_angstrom": {"symbols": ["Cu", "Cu", "Cu", "Cu", "Cu", "Cu", "Cu", "Cu", "Cu", "Cu", "Cu", "Cu", "Cu", "Cu", "Cu", "Cu", "Cu", "Cu", "Cu", "Cu", "Cu", "Cu", "Cu", "Cu", "Cu", "Cu", "Cu", "Cu", "Cu", "Cu", "Cu", "Cu", "Cu", "Cu", "Cu", "Cu", "Cu", "Cu", "Cu", "Cu", "Cu", "Cu", "Cu", "Cu", "Cu", "Cu", "Cu", "Cu", "Cu", "Cu", "Cu", "Cu", "Cu", "Cu", "Cu", "Cu", "Cu", "Cu", "Cu", "Cu", "Cu", "Cu", "Cu", "Cu", "Cu", "Cu", "Cu", "Cu", "Cu", "Cu", "Cu", "Cu", "Cu", "Cu", "Cu", "Cu", "Cu", "Cu", "Cu", "Cu", "Cu", "Cu", "Cu", "Cu", "Cu", "Cu", "Cu", "Cu", "Co", "Cu", "Cu", "Cu", "Cu", "Cu", "Cu", "Cu"], "cell": [[7.587539, 0.0, 0.0], [0.0, 7.587539, 0.0], [0.0, 2.402721, 19.598203]], "positions": [[5.688926, 9.385829, 15.157241], [6.953725, 3.927515, 15.789164], [5.688617, 6.05938, 16.312033], [6.953927, 8.143618, 16.92517], [5.68917, 2.657724, 17.549936], [6.953628, 4.787755, 18.124633], [5.689298, 6.882658, 18.715279], [6.95376, 8.981555, 19.323968], [0.630705, 1.112255, 0.310467], [1.895338, 3.211349, 0.919231], [0.630705, 5.306065, 1.508263], [1.895054, 7.435685, 2.086531], [0.630705, 1.949271, 2.709131], [1.89534, 4.035991, 3.321384], [0.630705, 6.164094, 3.846293], [1.895672, 0.705926, 4.480176], [6.95388, 7.336508, 14.481033], [6.954134, 3.106642, 13.49202], [5.689499, 5.1677, 13.967071], [0.630705, 6.93039, 12.370418], [6.952396, 8.978523, 11.870059], [0.630705, 3.61367, 11.419087], [6.955629, 5.649782, 10.680493], [0.630705, 7.742646, 10.034254], [6.956262, 2.338855, 9.599715], [0.630705, 4.429029, 8.941237], [6.954269, 6.469498, 8.214882], [0.630705, 1.103127, 7.763627], [6.951884, 3.146449, 7.257417], [1.894274, 4.919391, 5.676626], [0.630705, 6.980776, 6.142706], [0.630705, 2.758001, 5.147583], [0.630705, 9.385891, 15.156263], [1.895223, 3.927515, 15.789164], [0.630705, 6.057971, 16.308056], [1.895022, 8.143618, 16.92517], [0.630705, 2.657765, 17.548723], [1.89532, 4.787755, 18.124633], [0.630705, 6.881829, 18.71349], [1.895189, 8.981555, 19.323968], [3.15972, 1.112358, 0.311592], [4.424474, 3.212011, 0.919505], [3.159748, 5.306889, 1.509451], [4.424474, 7.435015, 2.086105], [3.160022, 1.948869, 2.70862], [4.424474, 4.035692, 3.320815], [3.159257, 6.164358, 3.846711], [4.424474, 0.704434, 4.47898], [1.895068, 7.336508, 14.481033], [1.894815, 3.106642, 13.49202], [0.630705, 5.167524, 13.958382], [3.157637, 6.921908, 12.37255], [1.896552, 8.978523, 11.870059], [3.159268, 3.615181, 11.420644], [1.89332, 5.649782, 10.680493], [3.158506, 7.742167, 10.040221], [1.892687, 2.338855, 9.599715], [3.15848, 4.428887, 8.944592], [1.894679, 6.469498, 8.214882], [3.159228, 1.101641, 7.770019], [1.897065, 3.146449, 7.257417], [4.424474, 4.920831, 5.67155], [3.15966, 6.97848, 6.143397], [3.159734, 2.757977, 5.144006], [3.160023, 9.385829, 15.157241], [4.424474, 3.927125, 15.791058], [3.160331, 6.05938, 16.312033], [4.424474, 8.143938, 16.925863], [3.159779, 2.657724, 17.549936], [4.424474, 4.787747, 18.125998], [3.159651, 6.882658, 18.715279], [4.424474, 8.981483, 19.323882], [5.689228, 1.112358, 0.311592], [6.953611, 3.211349, 0.919231], [5.689201, 5.306889, 1.509451], [6.953895, 7.435685, 2.086531], [5.688926, 1.948869, 2.70862], [6.953609, 4.035991, 3.321384], [5.689692, 6.164358, 3.846711], [6.953277, 0.705926, 4.480176], [4.424474, 7.337129, 14.479478], [4.424474, 3.109802, 13.493704], [3.15945, 5.1677, 13.967071], [5.691311, 6.921908, 12.37255], [4.424474, 8.97135, 11.885201], [5.689681, 3.615181, 11.420644], [4.424474, 5.647996, 10.680677], [5.690442, 7.742167, 10.040221], [4.424474, 2.338703, 9.602488], [5.690469, 4.428887, 8.944592], [4.424474, 6.472866, 8.22025], [5.68972, 1.101641, 7.770019], [4.424474, 3.148591, 7.253552], [6.954674, 4.919391, 5.676626], [5.689288, 6.97848, 6.143397], [5.689215, 2.757977, 5.144006]]}}, {"cell": "Σ9(221) tilt boundary with one Co", "site": "in place of one Cu, 0.0 Å from site 7, with like sites only 2.47 Å apart, 11 neighbours at 2.47–2.61 Å and the next at 3.49, +1.9 µB", "energy_from_the_grain_eV": 0.058, "dft_version": "0.2.0", "k_mesh": [4, 4, 2], "energy_eV": -635092.1220166343, "stress_GPa": [[0.8639, -0.0, -0.0], [-0.0, -0.5206, -0.0778], [-0.0, -0.0778, -0.1816]], "total_site_moment_bohr_magnetons": 1.96, "start_made_by": "relaxation in the learned potential PET-OMat", "start_angstrom": {"symbols": ["Cu", "Cu", "Cu", "Cu", "Cu", "Cu", "Cu", "Cu", "Cu", "Cu", "Cu", "Cu", "Cu", "Cu", "Cu", "Cu", "Cu", "Cu", "Cu", "Cu", "Cu", "Cu", "Cu", "Cu", "Cu", "Cu", "Cu", "Cu", "Cu", "Cu", "Cu", "Cu", "Cu", "Cu", "Cu", "Cu", "Cu", "Cu", "Cu", "Cu", "Cu", "Cu", "Cu", "Cu", "Cu", "Cu", "Cu", "Cu", "Cu", "Cu", "Cu", "Cu", "Cu", "Cu", "Cu", "Cu", "Cu", "Co", "Cu", "Cu", "Cu", "Cu", "Cu", "Cu", "Cu", "Cu", "Cu", "Cu", "Cu", "Cu", "Cu", "Cu", "Cu", "Cu", "Cu", "Cu", "Cu", "Cu", "Cu", "Cu", "Cu", "Cu", "Cu", "Cu", "Cu", "Cu", "Cu", "Cu", "Cu", "Cu", "Cu", "Cu", "Cu", "Cu", "Cu", "Cu"], "cell": [[7.587539, 0.0, 0.0], [0.0, 7.587539, 0.0], [0.0, 2.402721, 19.598203]], "positions": [[5.688875, 9.379438, 15.153805], [6.953654, 3.924507, 15.784482], [5.689348, 6.054136, 16.305693], [6.953654, 8.136161, 16.925911], [5.68941, 2.653542, 17.549658], [6.953654, 4.782493, 18.120477], [5.688954, 6.876649, 18.71723], [6.953654, 8.9758, 19.323409], [0.630379, 1.110807, 0.311669], [1.895283, 3.208662, 0.919445], [0.631179, 5.302906, 1.514288], [1.895341, 7.434064, 2.082985], [0.630631, 1.950582, 2.711818], [1.895286, 4.029173, 3.332619], [0.632158, 6.162065, 3.845907], [1.895267, 0.709754, 4.480126], [6.953654, 7.335942, 14.476427], [6.953654, 3.09762, 13.489068], [5.688846, 5.162535, 13.944701], [0.630169, 6.936739, 12.369419], [6.953654, 8.978917, 11.864368], [0.631161, 3.622335, 11.428458], [6.953654, 5.65647, 10.690496], [0.632979, 7.743277, 10.021051], [6.953654, 2.342601, 9.602692], [0.640433, 4.433817, 8.963201], [6.953654, 6.461393, 8.202543], [0.634314, 1.116531, 7.753621], [6.953654, 3.171636, 7.273075], [1.896346, 4.928088, 5.684079], [0.631269, 6.989993, 6.140312], [0.629864, 2.747294, 5.172815], [0.630894, 9.379438, 15.153805], [1.894942, 3.925125, 15.786699], [0.630421, 6.054136, 16.305693], [1.894762, 8.135606, 16.923773], [0.630359, 2.653542, 17.549658], [1.895259, 4.782551, 18.12156], [0.630816, 6.876649, 18.71723], [1.895402, 8.975821, 19.321731], [3.159885, 1.110901, 0.311542], [4.424486, 3.208662, 0.919445], [3.159885, 5.303065, 1.513572], [4.424428, 7.434064, 2.082985], [3.159885, 1.950781, 2.712564], [4.424483, 4.029173, 3.332619], [3.159885, 6.162773, 3.844797], [4.424502, 0.709754, 4.480126], [1.895191, 7.334126, 14.473203], [1.90008, 3.099536, 13.490929], [0.630923, 5.162535, 13.944701], [3.159885, 6.937442, 12.369305], [1.894993, 8.979404, 11.868582], [3.159885, 3.626021, 11.406506], [1.901101, 5.659742, 10.684548], [3.159885, 7.744966, 10.020174], [1.899826, 2.344091, 9.601545], [3.159885, 4.42472, 8.976065], [1.904318, 6.439226, 8.201429], [3.159885, 1.112797, 7.752299], [1.903137, 3.181628, 7.279402], [4.423423, 4.928088, 5.684079], [3.159885, 6.99072, 6.138634], [3.159885, 2.750039, 5.17248], [3.159885, 9.378116, 15.155576], [4.424827, 3.925125, 15.786699], [3.159885, 6.054526, 16.306847], [4.425007, 8.135606, 16.923773], [3.159885, 2.653402, 17.549323], [4.42451, 4.782551, 18.12156], [3.159885, 6.876757, 18.716936], [4.424367, 8.975821, 19.321731], [5.68939, 1.110807, 0.311669], [6.953654, 3.209, 0.919128], [5.68859, 5.302906, 1.514288], [6.953654, 7.432674, 2.083978], [5.689138, 1.950582, 2.711818], [6.953654, 4.029412, 3.330883], [5.687611, 6.162065, 3.845907], [6.953654, 0.706733, 4.47533], [4.424578, 7.334126, 14.473203], [4.419689, 3.099536, 13.490929], [3.159885, 5.1652, 13.948123], [5.6896, 6.936739, 12.369419], [4.424776, 8.979404, 11.868582], [5.688608, 3.622335, 11.428458], [4.418669, 5.659742, 10.684548], [5.68679, 7.743277, 10.021051], [4.419943, 2.344091, 9.601545], [5.679336, 4.433817, 8.963201], [4.415451, 6.439226, 8.201429], [5.685455, 1.116531, 7.753621], [4.416632, 3.181628, 7.279402], [6.953654, 4.92702, 5.679207], [5.6885, 6.989993, 6.140312], [5.689905, 2.747294, 5.172815]]}, "relaxed_by_dft_angstrom": {"symbols": ["Cu", "Cu", "Cu", "Cu", "Cu", "Cu", "Cu", "Cu", "Cu", "Cu", "Cu", "Cu", "Cu", "Cu", "Cu", "Cu", "Cu", "Cu", "Cu", "Cu", "Cu", "Cu", "Cu", "Cu", "Cu", "Cu", "Cu", "Cu", "Cu", "Cu", "Cu", "Cu", "Cu", "Cu", "Cu", "Cu", "Cu", "Cu", "Cu", "Cu", "Cu", "Cu", "Cu", "Cu", "Cu", "Cu", "Cu", "Cu", "Cu", "Cu", "Cu", "Cu", "Cu", "Cu", "Cu", "Cu", "Cu", "Co", "Cu", "Cu", "Cu", "Cu", "Cu", "Cu", "Cu", "Cu", "Cu", "Cu", "Cu", "Cu", "Cu", "Cu", "Cu", "Cu", "Cu", "Cu", "Cu", "Cu", "Cu", "Cu", "Cu", "Cu", "Cu", "Cu", "Cu", "Cu", "Cu", "Cu", "Cu", "Cu", "Cu", "Cu", "Cu", "Cu", "Cu", "Cu"], "cell": [[7.587539, 0.0, 0.0], [0.0, 7.587539, 0.0], [0.0, 2.402721, 19.598203]], "positions": [[5.688625, 9.384583, 15.152369], [6.953654, 3.924828, 15.786295], [5.689178, 6.052839, 16.312573], [6.953654, 8.140514, 16.92487], [5.689394, 2.653285, 17.54734], [6.953654, 4.7821, 18.12512], [5.689071, 6.877537, 18.714526], [6.953654, 8.976482, 19.323415], [0.630865, 1.10647, 0.310591], [1.895137, 3.207219, 0.919915], [0.631045, 5.301632, 1.50923], [1.89618, 7.430622, 2.086957], [0.630937, 1.945105, 2.707908], [1.895212, 4.03297, 3.3265], [0.632176, 6.16033, 3.847445], [1.895748, 0.703202, 4.479177], [6.953654, 7.332081, 14.489425], [6.953654, 3.110294, 13.487968], [5.688526, 5.169351, 13.958288], [0.628941, 6.94087, 12.377574], [6.953654, 8.987401, 11.867193], [0.631724, 3.62062, 11.4146], [6.953654, 5.65756, 10.688379], [0.628663, 7.75012, 10.038806], [6.953654, 2.34481, 9.598635], [0.631757, 4.435469, 8.945204], [6.953654, 6.471952, 8.216673], [0.625997, 1.103736, 7.767437], [6.953654, 3.155377, 7.256462], [1.894523, 4.919506, 5.688104], [0.630746, 6.981806, 6.142808], [0.628148, 2.754342, 5.144009], [0.631144, 9.384583, 15.152369], [1.89503, 3.924508, 15.787788], [0.630591, 6.052839, 16.312573], [1.895164, 8.139965, 16.924311], [0.630375, 2.653285, 17.54734], [1.895031, 4.782075, 18.125775], [0.630698, 6.877537, 18.714526], [1.89549, 8.976825, 19.323357], [3.159885, 1.107435, 0.311658], [4.424632, 3.207219, 0.919915], [3.159885, 5.301449, 1.511318], [4.423589, 7.430622, 2.086957], [3.159885, 1.946618, 2.708942], [4.424558, 4.03297, 3.3265], [3.159885, 6.159243, 3.851585], [4.424021, 0.703202, 4.479177], [1.895016, 7.331466, 14.487283], [1.897568, 3.111923, 13.48865], [0.631243, 5.169351, 13.958288], [3.159885, 6.938114, 12.37757], [1.895214, 8.985527, 11.870926], [3.159885, 3.620597, 11.405811], [1.893209, 5.660316, 10.686989], [3.159885, 7.748385, 10.041655], [1.893693, 2.341567, 9.599053], [3.159885, 4.438681, 8.930264], [1.892528, 6.484352, 8.219005], [3.159885, 1.102597, 7.772222], [1.891589, 3.138314, 7.253966], [4.425246, 4.919506, 5.688104], [3.159885, 6.981617, 6.145161], [3.159885, 2.755243, 5.145034], [3.159885, 9.383807, 15.153542], [4.424739, 3.924508, 15.787788], [3.159885, 6.053196, 16.314495], [4.424605, 8.139965, 16.924311], [3.159885, 2.653525, 17.547928], [4.424738, 4.782075, 18.125775], [3.159885, 6.877977, 18.71558], [4.424279, 8.976825, 19.323357], [5.688905, 1.10647, 0.310591], [6.953654, 3.206096, 0.918533], [5.688725, 5.301632, 1.50923], [6.953654, 7.430025, 2.0854], [5.688833, 1.945105, 2.707908], [6.953654, 4.03219, 3.320061], [5.687593, 6.16033, 3.847445], [6.953654, 0.70026, 4.475883], [4.424753, 7.331466, 14.487283], [4.422201, 3.111923, 13.48865], [3.159885, 5.170348, 13.964057], [5.690828, 6.94087, 12.377574], [4.424555, 8.985527, 11.870926], [5.688045, 3.62062, 11.4146], [4.426561, 5.660316, 10.686989], [5.691107, 7.75012, 10.038806], [4.426076, 2.341567, 9.599053], [5.688013, 4.435469, 8.945204], [4.427241, 6.484352, 8.219005], [5.693772, 1.103736, 7.767437], [4.42818, 3.138314, 7.253966], [6.953654, 4.921385, 5.670756], [5.689024, 6.981806, 6.142808], [5.691622, 2.754342, 5.144009]]}}, {"cell": "clean Σ5(100) twist boundary", "dft_version": "0.2.0", "k_mesh": [4, 4, 2], "energy_eV": -663116.5369925527, "stress_GPa": [[1.9178, -0.0, -0.0], [-0.0, 1.9178, -0.0], [-0.0, -0.0, 0.3681]], "total_site_moment_bohr_magnetons": 0.0, "start_made_by": "relaxation in the learned potential PET-OMat", "start_angstrom": {"symbols": ["Cu", "Cu", "Cu", "Cu", "Cu", "Cu", "Cu", "Cu", "Cu", "Cu", "Cu", "Cu", "Cu", "Cu", "Cu", "Cu", "Cu", "Cu", "Cu", "Cu", "Cu", "Cu", "Cu", "Cu", "Cu", "Cu", "Cu", "Cu", "Cu", "Cu", "Cu", "Cu", "Cu", "Cu", "Cu", "Cu", "Cu", "Cu", "Cu", "Cu", "Cu", "Cu", "Cu", "Cu", "Cu", "Cu", "Cu", "Cu", "Cu", "Cu", "Cu", "Cu", "Cu", "Cu", "Cu", "Cu", "Cu", "Cu", "Cu", "Cu", "Cu", "Cu", "Cu", "Cu", "Cu", "Cu", "Cu", "Cu", "Cu", "Cu", "Cu", "Cu", "Cu", "Cu", "Cu", "Cu", "Cu", "Cu", "Cu", "Cu", "Cu", "Cu", "Cu", "Cu", "Cu", "Cu", "Cu", "Cu", "Cu", "Cu", "Cu", "Cu", "Cu", "Cu", "Cu", "Cu", "Cu", "Cu", "Cu", "Cu"], "cell": [[7.587539, -2.52918, 0.0], [2.52918, 7.587539, 0.0], [0.0, 0.0, 18.470154]], "positions": [[7.261656, 2.404228, 14.941692], [2.287667, 2.34322, 14.941692], [2.275986, 4.945088, 14.718425], [9.851844, 5.017777, 14.941692], [7.407034, -0.10159, 14.941692], [8.618643, 3.662441, 16.676034], [3.520868, 3.698556, 16.676034], [6.051698, 1.131611, 16.676034], [1.011396, 1.151319, 16.74681], [8.616992, 1.171027, 16.676034], [9.851674, 4.936952, 0.010568], [7.326209, -0.10142, 0.010568], [7.342481, 2.404058, 0.010568], [2.287837, 2.424045, 0.010568], [2.275986, 4.945088, 0.010568], [1.011396, 1.151319, 1.74448], [8.616992, 1.171027, 1.815255], [8.618643, 3.662441, 1.815255], [3.520868, 3.698556, 1.815255], [6.051698, 1.131611, 1.815255], [2.287667, 2.34322, 3.549598], [2.275986, 4.945088, 3.772865], [4.793484, 2.488598, 3.549598], [7.407034, -0.10159, 3.549598], [7.261656, 2.404228, 3.549598], [8.144241, 2.110033, 12.784675], [2.581862, 3.225805, 12.784675], [9.557648, 4.135192, 12.784675], [6.524449, 0.192605, 12.784675], [1.011396, 1.151319, 13.007942], [2.275986, 4.945088, 10.979556], [4.32593, 3.430202, 11.050332], [6.320052, 1.936674, 11.050332], [8.348638, 0.365964, 11.050332], [7.81358, 3.930795, 11.050332], [6.58921, 0.144246, 9.245645], [1.011396, 1.151319, 9.245645], [8.07948, 2.158392, 9.245645], [2.533503, 3.161043, 9.245645], [9.606008, 4.199954, 9.245645], [8.348638, 0.365964, 7.440958], [2.755221, 1.401616, 7.440958], [2.275986, 4.945088, 7.511734], [4.32593, 3.430202, 7.440958], [6.320052, 1.936674, 7.440958], [2.581862, 3.225805, 5.706615], [9.557648, 4.135192, 5.706615], [6.524449, 0.192605, 5.706615], [1.011396, 1.151319, 5.483348], [8.144241, 2.110033, 5.706615], [2.203297, -0.124952, 14.941692], [7.346026, 4.872399, 14.941692], [4.805165, -0.113271, 14.718425], [4.793484, 2.488598, 14.941692], [4.877854, 4.956769, 14.941692], [3.560284, 1.133261, 16.676034], [6.050047, -1.359803, 16.676034], [3.522518, 6.18997, 16.676034], [6.069755, 3.680498, 16.74681], [6.087813, 6.229386, 16.676034], [4.793315, 2.407773, 0.010568], [4.797029, 4.956939, 0.010568], [2.284122, -0.125121, 0.010568], [7.346196, 4.953224, 0.010568], [4.805165, -0.113271, 0.010568], [6.069755, 3.680498, 1.74448], [6.087813, 6.229386, 1.815255], [3.560284, 1.133261, 1.815255], [6.050047, -1.359803, 1.815255], [3.522518, 6.18997, 1.815255], [7.346026, 4.872399, 3.549598], [4.805165, -0.113271, 3.772865], [9.851844, 5.017777, 3.549598], [4.877854, 4.956769, 3.549598], [2.203297, -0.124952, 3.549598], [3.085882, -0.419147, 12.784675], [7.640221, 5.754985, 12.784675], [4.499289, 1.606012, 12.784675], [3.995269, 5.250964, 12.784675], [6.069755, 3.680498, 13.007942], [4.805165, -0.113271, 10.979556], [6.85511, -1.628157, 11.050332], [3.790872, 6.995033, 11.050332], [5.819459, 5.424323, 11.050332], [2.755221, 1.401616, 11.050332], [4.060031, 5.202605, 9.245645], [6.069755, 3.680498, 9.245645], [3.021121, -0.370788, 9.245645], [7.591862, 5.690223, 9.245645], [4.547649, 1.670774, 9.245645], [5.819459, 5.424323, 7.440958], [7.81358, 3.930795, 7.440958], [4.805165, -0.113271, 7.511734], [6.85511, -1.628157, 7.440958], [3.790872, 6.995033, 7.440958], [7.640221, 5.754985, 5.706615], [4.499289, 1.606012, 5.706615], [3.995269, 5.250964, 5.706615], [6.069755, 3.680498, 5.483348], [3.085882, -0.419147, 5.706615]]}, "relaxed_by_dft_angstrom": {"symbols": ["Cu", "Cu", "Cu", "Cu", "Cu", "Cu", "Cu", "Cu", "Cu", "Cu", "Cu", "Cu", "Cu", "Cu", "Cu", "Cu", "Cu", "Cu", "Cu", "Cu", "Cu", "Cu", "Cu", "Cu", "Cu", "Cu", "Cu", "Cu", "Cu", "Cu", "Cu", "Cu", "Cu", "Cu", "Cu", "Cu", "Cu", "Cu", "Cu", "Cu", "Cu", "Cu", "Cu", "Cu", "Cu", "Cu", "Cu", "Cu", "Cu", "Cu", "Cu", "Cu", "Cu", "Cu", "Cu", "Cu", "Cu", "Cu", "Cu", "Cu", "Cu", "Cu", "Cu", "Cu", "Cu", "Cu", "Cu", "Cu", "Cu", "Cu", "Cu", "Cu", "Cu", "Cu", "Cu", "Cu", "Cu", "Cu", "Cu", "Cu", "Cu", "Cu", "Cu", "Cu", "Cu", "Cu", "Cu", "Cu", "Cu", "Cu", "Cu", "Cu", "Cu", "Cu", "Cu", "Cu", "Cu", "Cu", "Cu", "Cu"], "cell": [[7.587539, -2.52918, 0.0], [2.52918, 7.587539, 0.0], [0.0, 0.0, 18.470154]], "positions": [[7.261656, 2.404228, 14.941692], [2.287667, 2.34322, 14.941692], [2.275986, 4.945088, 14.718425], [9.851844, 5.017777, 14.941692], [7.407034, -0.10159, 14.941692], [8.618643, 3.662441, 16.676035], [3.520868, 3.698556, 16.676035], [6.051698, 1.131611, 16.676035], [1.011396, 1.151319, 16.74681], [8.616992, 1.171027, 16.676035], [9.851674, 4.936952, 0.010568], [7.326209, -0.10142, 0.010568], [7.342481, 2.404058, 0.010568], [2.287836, 2.424045, 0.010568], [2.275986, 4.945088, 0.010568], [1.011396, 1.151319, 1.744479], [8.616992, 1.171027, 1.815255], [8.618643, 3.662441, 1.815255], [3.520868, 3.698556, 1.815255], [6.051698, 1.131611, 1.815255], [2.287667, 2.34322, 3.549598], [2.275986, 4.945088, 3.772865], [4.793484, 2.488598, 3.549598], [7.407034, -0.10159, 3.549598], [7.261656, 2.404228, 3.549598], [8.144241, 2.110032, 12.784675], [2.581862, 3.225805, 12.784675], [9.557649, 4.135192, 12.784675], [6.524449, 0.192605, 12.784675], [1.011396, 1.151319, 13.007942], [2.275986, 4.945088, 10.979556], [4.32593, 3.430202, 11.050332], [6.320052, 1.936674, 11.050332], [8.348638, 0.365964, 11.050332], [7.81358, 3.930795, 11.050332], [6.58921, 0.144246, 9.245645], [1.011396, 1.151319, 9.245645], [8.07948, 2.158392, 9.245645], [2.533503, 3.161043, 9.245645], [9.606008, 4.199954, 9.245645], [8.348638, 0.365964, 7.440958], [2.755221, 1.401616, 7.440958], [2.275986, 4.945088, 7.511733], [4.32593, 3.430202, 7.440958], [6.320052, 1.936674, 7.440958], [2.581862, 3.225805, 5.706615], [9.557649, 4.135192, 5.706615], [6.524449, 0.192605, 5.706615], [1.011396, 1.151319, 5.483348], [8.144241, 2.110032, 5.706615], [2.203297, -0.124952, 14.941692], [7.346026, 4.872399, 14.941692], [4.805165, -0.113271, 14.718425], [4.793484, 2.488598, 14.941692], [4.877854, 4.956769, 14.941692], [3.560283, 1.133261, 16.676035], [6.050047, -1.359803, 16.676035], [3.522518, 6.18997, 16.676035], [6.069755, 3.680498, 16.74681], [6.087813, 6.229386, 16.676035], [4.793315, 2.407773, 0.010568], [4.797029, 4.956939, 0.010568], [2.284122, -0.125122, 0.010568], [7.346196, 4.953224, 0.010568], [4.805165, -0.113271, 0.010568], [6.069755, 3.680498, 1.744479], [6.087813, 6.229386, 1.815255], [3.560283, 1.133261, 1.815255], [6.050047, -1.359803, 1.815255], [3.522518, 6.18997, 1.815255], [7.346026, 4.872399, 3.549598], [4.805165, -0.113271, 3.772865], [9.851844, 5.017777, 3.549598], [4.877854, 4.956769, 3.549598], [2.203297, -0.124952, 3.549598], [3.085882, -0.419147, 12.784675], [7.640221, 5.754985, 12.784675], [4.499289, 1.606012, 12.784675], [3.995269, 5.250964, 12.784675], [6.069755, 3.680498, 13.007942], [4.805165, -0.113271, 10.979556], [6.85511, -1.628158, 11.050332], [3.790872, 6.995033, 11.050332], [5.819459, 5.424323, 11.050332], [2.755221, 1.401616, 11.050332], [4.060031, 5.202605, 9.245645], [6.069755, 3.680498, 9.245645], [3.02112, -0.370788, 9.245645], [7.591862, 5.690223, 9.245645], [4.547648, 1.670774, 9.245645], [5.819459, 5.424323, 7.440958], [7.81358, 3.930795, 7.440958], [4.805165, -0.113271, 7.511733], [6.85511, -1.628158, 7.440958], [3.790872, 6.995033, 7.440958], [7.640221, 5.754985, 5.706615], [4.499289, 1.606012, 5.706615], [3.995269, 5.250964, 5.706615], [6.069755, 3.680498, 5.483348], [3.085882, -0.419147, 5.706615]]}}, {"cell": "Σ5(100) twist boundary with one Co", "site": "in place of one Cu, 0.0 Å from site 2, 12 neighbours at 2.59–2.66 Å and the next at 3.52, +2.0 µB", "energy_from_the_grain_eV": -0.074, "dft_version": "0.2.0", "k_mesh": [4, 4, 2], "energy_eV": -661616.391498811, "stress_GPa": [[1.8489, 0.0, -0.0], [0.0, 1.8489, -0.0], [-0.0, -0.0, 0.3387]], "total_site_moment_bohr_magnetons": 1.98, "start_made_by": "relaxation in the learned potential PET-OMat", "start_angstrom": {"symbols": ["Cu", "Cu", "Cu", "Cu", "Cu", "Cu", "Cu", "Cu", "Cu", "Cu", "Cu", "Cu", "Cu", "Cu", "Cu", "Cu", "Cu", "Cu", "Cu", "Cu", "Cu", "Co", "Cu", "Cu", "Cu", "Cu", "Cu", "Cu", "Cu", "Cu", "Cu", "Cu", "Cu", "Cu", "Cu", "Cu", "Cu", "Cu", "Cu", "Cu", "Cu", "Cu", "Cu", "Cu", "Cu", "Cu", "Cu", "Cu", "Cu", "Cu", "Cu", "Cu", "Cu", "Cu", "Cu", "Cu", "Cu", "Cu", "Cu", "Cu", "Cu", "Cu", "Cu", "Cu", "Cu", "Cu", "Cu", "Cu", "Cu", "Cu", "Cu", "Cu", "Cu", "Cu", "Cu", "Cu", "Cu", "Cu", "Cu", "Cu", "Cu", "Cu", "Cu", "Cu", "Cu", "Cu", "Cu", "Cu", "Cu", "Cu", "Cu", "Cu", "Cu", "Cu", "Cu", "Cu", "Cu", "Cu", "Cu", "Cu"], "cell": [[7.587539, -2.52918, 0.0], [2.52918, 7.587539, 0.0], [0.0, 0.0, 18.470154]], "positions": [[7.262343, 2.407609, 14.947316], [2.288472, 2.346658, 14.947316], [2.276703, 4.948557, 14.723961], [9.852473, 5.021276, 14.947316], [7.408124, -0.097706, 14.947453], [8.619291, 3.665695, 16.683529], [3.521653, 3.70224, 16.683529], [6.052658, 1.134975, 16.682538], [1.012113, 1.154788, 16.753791], [8.617925, 1.174427, 16.683529], [9.852081, 4.939914, 0.018438], [7.328503, -0.096641, 0.019564], [7.343705, 2.407217, 0.018438], [2.288863, 2.42802, 0.018438], [2.276703, 4.948557, 0.018424], [1.012113, 1.154788, 1.752981], [8.622628, 1.178818, 1.829692], [8.623682, 3.660991, 1.829692], [3.517263, 3.706944, 1.829692], [6.053489, 1.134727, 1.822425], [2.287244, 2.359789, 3.552608], [2.276703, 4.948557, 3.771209], [4.799031, 2.490056, 3.554519], [7.40574, -0.102951, 3.554519], [7.275474, 2.408837, 3.552608], [8.144664, 2.113286, 12.789077], [2.582794, 3.22898, 12.789077], [9.558151, 4.138955, 12.789077], [6.525382, 0.19488, 12.789149], [1.012113, 1.154788, 13.013074], [2.276703, 4.948557, 10.983371], [4.326667, 3.433635, 11.054114], [6.321271, 1.94022, 11.053989], [8.349319, 0.369413, 11.054114], [7.814278, 3.9343, 11.054114], [6.590015, 0.14869, 9.248991], [1.012113, 1.154788, 9.248775], [8.08059, 2.161967, 9.247494], [2.534113, 3.164905, 9.247494], [9.606832, 4.203029, 9.247494], [8.349196, 0.36985, 7.441855], [2.754143, 1.405989, 7.442855], [2.276703, 4.948557, 7.5127], [4.32623, 3.433512, 7.441855], [6.321674, 1.941937, 7.442855], [2.584373, 3.236785, 5.702612], [9.556572, 4.13115, 5.702612], [6.524211, 0.199718, 5.710676], [1.012113, 1.154788, 5.484443], [8.152469, 2.111707, 5.702612], [2.203641, -0.121899, 14.947453], [7.347159, 4.875496, 14.947453], [4.805882, -0.109802, 14.723259], [4.793786, 2.492439, 14.947453], [4.878602, 4.960326, 14.947316], [3.561106, 1.136973, 16.682538], [6.050659, -1.356578, 16.682538], [3.52302, 6.193508, 16.683529], [6.070472, 3.683967, 16.753791], [6.088287, 6.23296, 16.682538], [4.792721, 2.412818, 0.019564], [4.79724, 4.960718, 0.018438], [2.283262, -0.122964, 0.019564], [7.348224, 4.955116, 0.019564], [4.805882, -0.109802, 0.01672], [6.070472, 3.683967, 1.752981], [6.087456, 6.233208, 1.822425], [3.561353, 1.137804, 1.822425], [6.050412, -1.357408, 1.822425], [3.518317, 6.189117, 1.829692], [7.341914, 4.877879, 3.554519], [4.805882, -0.109802, 3.777521], [9.853701, 5.008146, 3.552608], [4.865471, 4.959098, 3.552608], [2.206024, -0.116654, 3.554519], [3.086382, -0.414484, 12.789149], [7.639744, 5.758237, 12.789149], [4.501201, 1.609698, 12.789149], [3.996281, 5.254648, 12.789077], [6.070472, 3.683967, 13.013074], [4.805882, -0.109802, 10.983084], [6.855905, -1.625191, 11.053989], [3.791626, 6.998522, 11.054114], [5.819674, 5.427714, 11.053989], [2.75586, 1.405586, 11.053989], [4.060355, 5.205968, 9.247494], [6.070472, 3.683967, 9.248775], [3.021749, -0.368294, 9.248991], [7.593554, 5.693604, 9.248991], [4.547391, 1.674331, 9.248991], [5.819271, 5.425998, 7.442855], [7.814715, 3.934423, 7.441855], [4.805882, -0.109802, 7.51598], [6.857621, -1.625594, 7.442855], [3.791749, 6.998085, 7.441855], [7.644582, 5.759408, 5.710676], [4.496363, 1.608526, 5.710676], [3.988476, 5.256227, 5.702612], [6.070472, 3.683967, 5.484443], [3.087554, -0.419322, 5.710676]]}, "relaxed_by_dft_angstrom": {"symbols": ["Cu", "Cu", "Cu", "Cu", "Cu", "Cu", "Cu", "Cu", "Cu", "Cu", "Cu", "Cu", "Cu", "Cu", "Cu", "Cu", "Cu", "Cu", "Cu", "Cu", "Cu", "Co", "Cu", "Cu", "Cu", "Cu", "Cu", "Cu", "Cu", "Cu", "Cu", "Cu", "Cu", "Cu", "Cu", "Cu", "Cu", "Cu", "Cu", "Cu", "Cu", "Cu", "Cu", "Cu", "Cu", "Cu", "Cu", "Cu", "Cu", "Cu", "Cu", "Cu", "Cu", "Cu", "Cu", "Cu", "Cu", "Cu", "Cu", "Cu", "Cu", "Cu", "Cu", "Cu", "Cu", "Cu", "Cu", "Cu", "Cu", "Cu", "Cu", "Cu", "Cu", "Cu", "Cu", "Cu", "Cu", "Cu", "Cu", "Cu", "Cu", "Cu", "Cu", "Cu", "Cu", "Cu", "Cu", "Cu", "Cu", "Cu", "Cu", "Cu", "Cu", "Cu", "Cu", "Cu", "Cu", "Cu", "Cu", "Cu"], "cell": [[7.587539, -2.52918, 0.0], [2.52918, 7.587539, 0.0], [0.0, 0.0, 18.470154]], "positions": [[7.264474, 2.407848, 14.94649], [2.288232, 2.348789, 14.94649], [2.276703, 4.948557, 14.72324], [9.852713, 5.019145, 14.94649], [7.405854, -0.098386, 14.946857], [8.618192, 3.66456, 16.680504], [3.522753, 3.703375, 16.680504], [6.051761, 1.136619, 16.680257], [1.012113, 1.154788, 16.753068], [8.619059, 1.173328, 16.680504], [9.849824, 4.941058, 0.013211], [7.327668, -0.09528, 0.013818], [7.342562, 2.404959, 0.013211], [2.291121, 2.426877, 0.013211], [2.276703, 4.948557, 0.017406], [1.012113, 1.154788, 1.744602], [8.619054, 1.173999, 1.819373], [8.618864, 3.664565, 1.819373], [3.522081, 3.703369, 1.819373], [6.048363, 1.137814, 1.816771], [2.288967, 2.339469, 3.552931], [2.276703, 4.948557, 3.808427], [4.787006, 2.492247, 3.552994], [7.407932, -0.090926, 3.552994], [7.255153, 2.407113, 3.552931], [8.143576, 2.114926, 12.787944], [2.581154, 3.227892, 12.787944], [9.55979, 4.140043, 12.787944], [6.526415, 0.195393, 12.788182], [1.012113, 1.154788, 13.011534], [2.276703, 4.948557, 10.981123], [4.325848, 3.435462, 11.054387], [6.319033, 1.939901, 11.054232], [8.351147, 0.370232, 11.054387], [7.815096, 3.932472, 11.054387], [6.591099, 0.151091, 9.251678], [1.012113, 1.154788, 9.251175], [8.079851, 2.160363, 9.249922], [2.535717, 3.164167, 9.249922], [9.605228, 4.203768, 9.249922], [8.349811, 0.370857, 7.447445], [2.756568, 1.401599, 7.44847], [2.276703, 4.948557, 7.514741], [4.325223, 3.434127, 7.447445], [6.317283, 1.939512, 7.44847], [2.576228, 3.221809, 5.713824], [9.564717, 4.146126, 5.713824], [6.525809, 0.194812, 5.712521], [1.012113, 1.154788, 5.490898], [8.137493, 2.119852, 5.713824], [2.20591, -0.121219, 14.946857], [7.346479, 4.877765, 14.946857], [4.805882, -0.109802, 14.723641], [4.794466, 2.49017, 14.946857], [4.876471, 4.960086, 14.94649], [3.559461, 1.136076, 16.680257], [6.052304, -1.355681, 16.680257], [3.521885, 6.194607, 16.680504], [6.070472, 3.683967, 16.753068], [6.089184, 6.231315, 16.680257], [4.79136, 2.411983, 0.013818], [4.798383, 4.962975, 0.013211], [2.284097, -0.124324, 0.013818], [7.349584, 4.955951, 0.013818], [4.805882, -0.109802, 0.012079], [6.070472, 3.683967, 1.744602], [6.092581, 6.23012, 1.816771], [3.558266, 1.132679, 1.816771], [6.053499, -1.352283, 1.816771], [3.521891, 6.193936, 1.819373], [7.353938, 4.875688, 3.552994], [4.805882, -0.109802, 3.775289], [9.851978, 5.028466, 3.552931], [4.885791, 4.960821, 3.552931], [2.203833, -0.128678, 3.552994], [3.08535, -0.414997, 12.788182], [7.640257, 5.757205, 12.788182], [4.500688, 1.61073, 12.788182], [3.997368, 5.253009, 12.787944], [6.070472, 3.683967, 13.011534], [4.805882, -0.109802, 10.981265], [6.855585, -1.622953, 11.054232], [3.789798, 6.997703, 11.054387], [5.821912, 5.428034, 11.054232], [2.75618, 1.403348, 11.054232], [4.061094, 5.207572, 9.249922], [6.070472, 3.683967, 9.251175], [3.020665, -0.370695, 9.251678], [7.595955, 5.69252, 9.251678], [4.544989, 1.675415, 9.251678], [5.823662, 5.428422, 7.44847], [7.815722, 3.933808, 7.447445], [4.805882, -0.109802, 7.52092], [6.855197, -1.621203, 7.44847], [3.791133, 6.997077, 7.447445], [7.639677, 5.75781, 5.712521], [4.501268, 1.610125, 5.712521], [4.003451, 5.248082, 5.713824], [6.070472, 3.683967, 5.490898], [3.085955, -0.414416, 5.712521]]}}, {"cell": "Σ5(100) twist boundary with one Co", "site": "in place of one Cu, 0.0 Å from site 3, with like sites only 2.49 Å apart, 12 neighbours at 2.47–2.63 Å and the next at 3.52, +1.9 µB", "energy_from_the_grain_eV": -0.016, "dft_version": "0.2.0", "k_mesh": [4, 4, 2], "energy_eV": -661616.3335795437, "stress_GPa": [[1.87, -0.0027, 0.0237], [-0.0027, 1.8727, -0.0002], [0.0237, -0.0002, 0.3163]], "total_site_moment_bohr_magnetons": 1.87, "start_made_by": "relaxation in the learned potential PET-OMat", "start_angstrom": {"symbols": ["Cu", "Cu", "Cu", "Cu", "Cu", "Cu", "Cu", "Cu", "Cu", "Cu", "Cu", "Cu", "Cu", "Cu", "Cu", "Cu", "Cu", "Cu", "Cu", "Cu", "Cu", "Cu", "Cu", "Cu", "Cu", "Cu", "Cu", "Cu", "Cu", "Cu", "Cu", "Cu", "Cu", "Cu", "Cu", "Cu", "Cu", "Cu", "Cu", "Cu", "Cu", "Cu", "Cu", "Cu", "Cu", "Cu", "Cu", "Cu", "Cu", "Cu", "Cu", "Cu", "Cu", "Cu", "Cu", "Co", "Cu", "Cu", "Cu", "Cu", "Cu", "Cu", "Cu", "Cu", "Cu", "Cu", "Cu", "Cu", "Cu", "Cu", "Cu", "Cu", "Cu", "Cu", "Cu", "Cu", "Cu", "Cu", "Cu", "Cu", "Cu", "Cu", "Cu", "Cu", "Cu", "Cu", "Cu", "Cu", "Cu", "Cu", "Cu", "Cu", "Cu", "Cu", "Cu", "Cu", "Cu", "Cu", "Cu", "Cu"], "cell": [[7.587539, -2.52918, 0.0], [2.52918, 7.587539, 0.0], [0.0, 0.0, 18.470154]], "positions": [[7.254869, 2.407663, 14.948964], [2.293152, 2.34103, 14.955328], [2.274574, 4.945884, 14.726368], [9.863584, 5.018148, 14.949001], [7.40852, -0.098429, 14.948179], [8.620395, 3.665205, 16.679809], [3.519996, 3.690087, 16.682779], [6.036152, 1.134231, 16.679195], [1.024744, 1.154838, 16.750785], [8.611765, 1.175398, 16.680651], [9.856023, 4.939411, 0.012149], [7.32676, -0.097745, 0.01102], [7.341185, 2.408017, 0.012572], [2.295435, 2.419176, 0.005159], [2.276855, 4.946463, 0.012803], [1.014604, 1.154728, 1.745418], [8.61875, 1.171761, 1.813638], [8.621004, 3.664789, 1.816764], [3.52192, 3.70197, 1.816928], [6.051856, 1.135933, 1.8168], [2.288755, 2.348937, 3.551232], [2.275979, 4.948226, 3.775228], [4.794419, 2.493953, 3.552829], [7.407759, -0.099147, 3.551288], [7.262133, 2.407526, 3.550958], [8.145671, 2.10987, 12.795161], [2.580473, 3.226688, 12.792773], [9.55588, 4.140146, 12.792682], [6.524768, 0.193199, 12.791772], [1.013379, 1.153138, 13.016073], [2.275377, 4.948715, 10.987257], [4.32557, 3.434213, 11.0582], [6.321106, 1.940477, 11.059231], [8.348883, 0.368465, 11.056405], [7.813321, 3.933978, 11.058864], [6.588531, 0.14814, 9.252036], [1.011637, 1.154503, 9.250909], [8.079409, 2.162051, 9.252068], [2.533157, 3.164734, 9.250828], [9.605626, 4.203259, 9.251708], [8.347287, 0.369768, 7.446341], [2.75507, 1.40449, 7.446148], [2.275636, 4.948853, 7.516244], [4.325324, 3.434161, 7.445596], [6.32015, 1.940851, 7.445108], [2.578999, 3.227682, 5.711714], [9.558294, 4.139988, 5.709365], [6.524554, 0.195835, 5.709273], [1.011752, 1.154783, 5.487156], [8.144403, 2.113728, 5.709462], [2.222646, -0.115419, 14.962391], [7.35141, 4.87799, 14.947334], [4.795412, -0.095762, 14.740095], [4.783349, 2.479525, 14.959933], [4.880976, 4.95676, 14.948794], [3.55578, 1.138808, 16.683711], [6.058859, -1.3585, 16.68046], [3.524791, 6.186027, 16.67959], [6.071703, 3.689025, 16.750984], [6.094255, 6.245678, 16.679046], [4.78858, 2.406416, 0.002969], [4.799411, 4.96094, 0.011917], [2.293019, -0.117511, 0.00489], [7.348598, 4.958719, 0.013141], [4.801609, -0.10288, 0.004568], [6.069082, 3.683794, 1.744525], [6.090996, 6.235358, 1.817292], [3.562893, 1.137935, 1.819157], [6.051773, -1.355322, 1.814575], [3.526992, 6.195131, 1.814473], [7.349645, 4.876107, 3.551257], [4.806437, -0.108681, 3.775672], [9.855588, 5.019221, 3.550181], [4.880165, 4.962597, 3.551101], [2.206277, -0.119123, 3.551995], [3.084555, -0.415548, 12.793981], [7.63956, 5.762756, 12.791662], [4.501881, 1.610908, 12.791604], [3.993483, 5.254999, 12.793563], [6.068933, 3.684494, 13.019002], [4.80396, -0.10845, 10.987283], [6.854558, -1.625466, 11.054865], [3.791211, 6.998985, 11.058309], [5.818959, 5.428502, 11.057529], [2.755955, 1.405367, 11.057317], [4.059472, 5.20624, 9.252657], [6.070097, 3.684018, 9.252553], [3.021086, -0.367138, 9.250481], [7.591493, 5.694329, 9.251865], [4.548226, 1.675148, 9.251117], [5.819373, 5.426808, 7.446253], [7.814114, 3.934378, 7.445672], [4.805266, -0.109233, 7.516294], [6.855086, -1.624845, 7.445522], [3.790502, 6.997098, 7.445347], [7.639487, 5.758878, 5.710486], [4.498802, 1.610188, 5.710602], [3.99432, 5.252264, 5.708697], [6.070841, 3.684762, 5.485826], [3.084944, -0.416496, 5.711166]]}, "relaxed_by_dft_angstrom": {"symbols": ["Cu", "Cu", "Cu", "Cu", "Cu", "Cu", "Cu", "Cu", "Cu", "Cu", "Cu", "Cu", "Cu", "Cu", "Cu", "Cu", "Cu", "Cu", "Cu", "Cu", "Cu", "Cu", "Cu", "Cu", "Cu", "Cu", "Cu", "Cu", "Cu", "Cu", "Cu", "Cu", "Cu", "Cu", "Cu", "Cu", "Cu", "Cu", "Cu", "Cu", "Cu", "Cu", "Cu", "Cu", "Cu", "Cu", "Cu", "Cu", "Cu", "Cu", "Cu", "Cu", "Cu", "Cu", "Cu", "Co", "Cu", "Cu", "Cu", "Cu", "Cu", "Cu", "Cu", "Cu", "Cu", "Cu", "Cu", "Cu", "Cu", "Cu", "Cu", "Cu", "Cu", "Cu", "Cu", "Cu", "Cu", "Cu", "Cu", "Cu", "Cu", "Cu", "Cu", "Cu", "Cu", "Cu", "Cu", "Cu", "Cu", "Cu", "Cu", "Cu", "Cu", "Cu", "Cu", "Cu", "Cu", "Cu", "Cu", "Cu"], "cell": [[7.587539, -2.52918, 0.0], [2.52918, 7.587539, 0.0], [0.0, 0.0, 18.470154]], "positions": [[7.266806, 2.410732, 14.947843], [2.284384, 2.350463, 14.942597], [2.276497, 4.951208, 14.722965], [9.849788, 5.020225, 14.946982], [7.403928, -0.096273, 14.946111], [8.618253, 3.665484, 16.682019], [3.523597, 3.703062, 16.680765], [6.055513, 1.137849, 16.681782], [1.010593, 1.154928, 16.752632], [8.622638, 1.172146, 16.681275], [9.849976, 4.940983, 0.015653], [7.328857, -0.095925, 0.016159], [7.344961, 2.405505, 0.016395], [2.292127, 2.426004, 0.014735], [2.277822, 4.948671, 0.016037], [1.012772, 1.154593, 1.748563], [8.619441, 1.172232, 1.820316], [8.619362, 3.664824, 1.819641], [3.523718, 3.70374, 1.822202], [6.05384, 1.136096, 1.822024], [2.291264, 2.347627, 3.55517], [2.276318, 4.947368, 3.778012], [4.796472, 2.488606, 3.55323], [7.407733, -0.098151, 3.55583], [7.265545, 2.409267, 3.553867], [8.143586, 2.111871, 12.789196], [2.58214, 3.228481, 12.784127], [9.560943, 4.139953, 12.788212], [6.526698, 0.192457, 12.786673], [1.010827, 1.155187, 13.00809], [2.27585, 4.94877, 10.980608], [4.326669, 3.436224, 11.053324], [6.31798, 1.939584, 11.05578], [8.350814, 0.369295, 11.052114], [7.815332, 3.931592, 11.054528], [6.589926, 0.150195, 9.250255], [1.011409, 1.154541, 9.249377], [8.077587, 2.15936, 9.25105], [2.535795, 3.164144, 9.249227], [9.603895, 4.204473, 9.250387], [8.349526, 0.369898, 7.446943], [2.756152, 1.403697, 7.447084], [2.274988, 4.94904, 7.519626], [4.325265, 3.436456, 7.446412], [6.31777, 1.939832, 7.446109], [2.579608, 3.22824, 5.714087], [9.557176, 4.140367, 5.711857], [6.524677, 0.1947, 5.712729], [1.011891, 1.15456, 5.489917], [8.142005, 2.113762, 5.712507], [2.204913, -0.122112, 14.943802], [7.345486, 4.87848, 14.947284], [4.801704, -0.107469, 14.725964], [4.794329, 2.489335, 14.945491], [4.875877, 4.958586, 14.946435], [3.559359, 1.134188, 16.679667], [6.04855, -1.352903, 16.681465], [3.523222, 6.197809, 16.681699], [6.069047, 3.680062, 16.754927], [6.0872, 6.227406, 16.682345], [4.793252, 2.411267, 0.017811], [4.798492, 4.961185, 0.016804], [2.284032, -0.125838, 0.016768], [7.350045, 4.955262, 0.015682], [4.807618, -0.11046, 0.016565], [6.072648, 3.685219, 1.748301], [6.091695, 6.230427, 1.821464], [3.559873, 1.135673, 1.816174], [6.055436, -1.356149, 1.820739], [3.523406, 6.193623, 1.820809], [7.350237, 4.878583, 3.5553], [4.805893, -0.109454, 3.777612], [9.856455, 5.017779, 3.554036], [4.878634, 4.959781, 3.55538], [2.208362, -0.120973, 3.553595], [3.08598, -0.413076, 12.78612], [7.639982, 5.75652, 12.787251], [4.500364, 1.610243, 12.788519], [3.998072, 5.254373, 12.787939], [6.071538, 3.685162, 13.011547], [4.805809, -0.109802, 10.980195], [6.854311, -1.623529, 11.051712], [3.789941, 6.998439, 11.053761], [5.821965, 5.429191, 11.053247], [2.757485, 1.403906, 11.050214], [4.0608, 5.208706, 9.250676], [6.070412, 3.684286, 9.25066], [3.020048, -0.369677, 9.249785], [7.593939, 5.691853, 9.249588], [4.546322, 1.676234, 9.24996], [5.820172, 5.428404, 7.446528], [7.814392, 3.931952, 7.446667], [4.804677, -0.10955, 7.519898], [6.854017, -1.622685, 7.446676], [3.788391, 6.998033, 7.446421], [7.637483, 5.757305, 5.714499], [4.499853, 1.611686, 5.712408], [3.995297, 5.254141, 5.712132], [6.070126, 3.684171, 5.489147], [3.084002, -0.413988, 5.713229]]}}, {"cell": "Σ5(100) twist boundary with one Co", "site": "in place of one Cu, 0.0 Å from site 1, with like sites only 2.35 Å apart, 10 neighbours at 2.34–2.60 Å and the next at 3.17, +1.9 µB", "energy_from_the_grain_eV": 0.028, "dft_version": "0.2.0", "k_mesh": [4, 4, 2], "energy_eV": -661616.2896452668, "stress_GPa": [[1.8621, 0.0319, 0.0385], [0.0319, 1.8842, -0.0981], [0.0385, -0.0981, 0.2908]], "total_site_moment_bohr_magnetons": 1.91, "start_made_by": "relaxation in the learned potential PET-OMat", "start_angstrom": {"symbols": ["Cu", "Cu", "Cu", "Cu", "Cu", "Cu", "Cu", "Cu", "Cu", "Cu", "Cu", "Cu", "Cu", "Cu", "Cu", "Cu", "Cu", "Cu", "Cu", "Cu", "Cu", "Cu", "Cu", "Cu", "Cu", "Cu", "Cu", "Cu", "Cu", "Cu", "Cu", "Cu", "Cu", "Cu", "Cu", "Cu", "Cu", "Cu", "Cu", "Cu", "Cu", "Cu", "Cu", "Cu", "Cu", "Cu", "Cu", "Cu", "Cu", "Cu", "Cu", "Cu", "Cu", "Co", "Cu", "Cu", "Cu", "Cu", "Cu", "Cu", "Cu", "Cu", "Cu", "Cu", "Cu", "Cu", "Cu", "Cu", "Cu", "Cu", "Cu", "Cu", "Cu", "Cu", "Cu", "Cu", "Cu", "Cu", "Cu", "Cu", "Cu", "Cu", "Cu", "Cu", "Cu", "Cu", "Cu", "Cu", "Cu", "Cu", "Cu", "Cu", "Cu", "Cu", "Cu", "Cu", "Cu", "Cu", "Cu", "Cu"], "cell": [[7.587539, -2.52918, 0.0], [2.52918, 7.587539, 0.0], [0.0, 0.0, 18.470154]], "positions": [[7.269497, 2.38358, 14.947988], [2.338009, 2.305275, 14.923936], [2.2773, 4.934706, 14.724235], [9.869678, 4.996448, 14.953912], [7.43194, -0.123651, 14.940649], [8.631817, 3.64181, 16.68047], [3.539571, 3.661434, 16.663642], [6.065541, 1.113202, 16.668852], [1.034468, 1.129434, 16.743978], [8.638844, 1.145557, 16.671651], [9.868529, 4.916481, 0.012367], [7.343812, -0.122821, 0.007626], [7.359848, 2.380573, 0.012147], [2.305331, 2.400041, 0.012216], [2.291579, 4.917635, 0.010553], [1.030138, 1.1324, 1.747939], [8.633787, 1.14762, 1.8222], [8.631995, 3.641752, 1.815287], [3.534814, 3.675319, 1.819832], [6.068716, 1.109626, 1.812891], [2.310939, 2.320023, 3.565935], [2.280488, 4.936467, 3.775398], [4.817238, 2.465698, 3.543552], [7.418064, -0.125115, 3.553023], [7.274748, 2.381317, 3.552568], [8.129104, 2.148672, 12.782821], [2.559517, 3.263575, 12.789575], [9.540861, 4.16439, 12.788857], [6.504929, 0.233765, 12.805344], [1.000591, 1.166564, 13.011128], [2.265155, 4.978716, 10.989027], [4.310304, 3.463132, 11.065251], [6.298017, 1.966689, 11.059862], [8.33058, 0.396927, 11.059868], [7.79571, 3.961865, 11.05498], [6.574775, 0.174083, 9.253229], [0.995958, 1.182103, 9.252826], [8.064355, 2.188625, 9.254526], [2.51872, 3.194534, 9.25357], [9.592463, 4.232345, 9.253539], [8.332973, 0.394124, 7.447589], [2.740886, 1.432594, 7.450505], [2.265573, 4.976269, 7.51881], [4.311786, 3.461277, 7.442606], [6.304964, 1.964267, 7.447268], [2.562396, 3.25456, 5.713002], [9.538901, 4.162471, 5.710396], [6.514606, 0.226218, 5.699627], [1.003291, 1.163875, 5.489548], [8.134226, 2.143512, 5.72178], [2.209607, -0.168434, 14.940874], [7.364326, 4.855868, 14.937586], [4.807191, -0.108871, 14.728031], [4.832576, 2.451132, 14.968984], [4.88175, 4.903367, 14.953179], [3.580424, 1.10814, 16.672474], [6.066271, -1.379031, 16.676133], [3.535948, 6.16081, 16.683418], [6.085555, 3.656647, 16.748742], [6.101558, 6.202714, 16.675012], [4.809269, 2.384887, 0.011221], [4.811898, 4.930684, 0.012266], [2.301033, -0.148925, 0.011146], [7.362043, 4.932163, 0.012011], [4.821773, -0.136199, 0.012344], [6.088045, 3.661055, 1.74687], [6.103121, 6.206232, 1.820807], [3.573897, 1.110996, 1.817024], [6.06457, -1.379757, 1.818664], [3.537671, 6.166235, 1.81314], [7.366524, 4.852484, 3.562344], [4.808394, -0.121389, 3.775454], [9.871987, 4.995757, 3.543023], [4.887623, 4.93197, 3.552998], [2.212751, -0.151234, 3.553528], [3.080287, -0.376335, 12.775869], [7.619613, 5.779967, 12.789705], [4.465999, 1.645075, 12.816984], [3.992547, 5.294292, 12.809084], [6.044682, 3.675942, 13.032915], [4.793755, -0.077041, 10.986833], [6.839485, -1.594511, 11.062605], [3.778179, 7.024312, 11.056956], [5.806625, 5.452067, 11.06003], [2.742657, 1.436652, 11.050579], [4.047241, 5.231837, 9.255134], [6.0533, 3.710655, 9.253685], [3.008893, -0.341729, 9.251301], [7.578505, 5.721875, 9.251884], [4.532738, 1.703805, 9.251607], [5.805046, 5.452075, 7.4462], [7.799522, 3.960631, 7.451372], [4.795459, -0.082473, 7.51642], [6.841051, -1.59784, 7.442512], [3.776574, 7.022402, 7.448614], [7.621391, 5.781476, 5.711619], [4.480112, 1.634789, 5.710311], [3.986066, 5.285891, 5.700337], [6.062221, 3.693317, 5.488371], [3.076771, -0.384874, 5.721322]]}, "relaxed_by_dft_angstrom": {"symbols": ["Cu", "Cu", "Cu", "Cu", "Cu", "Cu", "Cu", "Cu", "Cu", "Cu", "Cu", "Cu", "Cu", "Cu", "Cu", "Cu", "Cu", "Cu", "Cu", "Cu", "Cu", "Cu", "Cu", "Cu", "Cu", "Cu", "Cu", "Cu", "Cu", "Cu", "Cu", "Cu", "Cu", "Cu", "Cu", "Cu", "Cu", "Cu", "Cu", "Cu", "Cu", "Cu", "Cu", "Cu", "Cu", "Cu", "Cu", "Cu", "Cu", "Cu", "Cu", "Cu", "Cu", "Co", "Cu", "Cu", "Cu", "Cu", "Cu", "Cu", "Cu", "Cu", "Cu", "Cu", "Cu", "Cu", "Cu", "Cu", "Cu", "Cu", "Cu", "Cu", "Cu", "Cu", "Cu", "Cu", "Cu", "Cu", "Cu", "Cu", "Cu", "Cu", "Cu", "Cu", "Cu", "Cu", "Cu", "Cu", "Cu", "Cu", "Cu", "Cu", "Cu", "Cu", "Cu", "Cu", "Cu", "Cu", "Cu", "Cu"], "cell": [[7.587539, -2.52918, 0.0], [2.52918, 7.587539, 0.0], [0.0, 0.0, 18.470154]], "positions": [[7.275473, 2.374246, 14.95165], [2.289917, 2.349357, 14.950663], [2.283055, 4.938164, 14.728142], [9.875637, 4.992136, 14.957417], [7.407027, -0.130126, 14.950424], [8.628461, 3.639539, 16.684994], [3.532031, 3.692789, 16.69217], [6.071125, 1.106495, 16.687993], [1.02902, 1.136958, 16.76019], [8.630744, 1.147532, 16.686557], [9.864226, 4.918006, 0.01821], [7.345853, -0.123902, 0.023199], [7.356872, 2.379388, 0.017301], [2.306937, 2.405907, 0.020288], [2.286347, 4.928687, 0.023042], [1.033134, 1.130251, 1.750702], [8.634566, 1.146756, 1.825845], [8.628348, 3.642185, 1.822922], [3.537486, 3.678563, 1.821486], [6.066677, 1.108317, 1.817695], [2.311644, 2.322552, 3.566192], [2.280377, 4.935492, 3.776811], [4.817345, 2.463975, 3.543214], [7.417303, -0.126753, 3.555014], [7.27495, 2.378987, 3.553882], [8.14034, 2.141102, 12.783424], [2.574113, 3.240131, 12.790019], [9.544513, 4.163798, 12.788921], [6.521858, 0.223252, 12.797642], [1.006203, 1.16421, 13.012043], [2.264091, 4.97112, 10.981722], [4.311325, 3.457234, 11.054751], [6.309054, 1.960687, 11.051091], [8.340282, 0.393497, 11.054682], [7.802061, 3.958366, 11.051123], [6.579043, 0.175023, 9.249997], [0.994449, 1.177719, 9.24758], [8.065886, 2.185095, 9.24865], [2.521273, 3.18962, 9.247826], [9.589899, 4.230918, 9.250479], [8.334521, 0.39518, 7.445521], [2.741142, 1.429302, 7.451521], [2.265668, 4.976279, 7.518156], [4.309937, 3.461757, 7.441015], [6.302163, 1.964241, 7.445985], [2.558782, 3.251851, 5.715178], [9.538522, 4.166007, 5.711097], [6.514899, 0.227442, 5.700904], [1.002571, 1.164657, 5.491649], [8.132329, 2.147009, 5.722339], [2.223458, -0.126245, 14.953333], [7.364149, 4.847323, 14.938032], [4.816814, -0.1205, 14.726511], [4.802553, 2.476311, 14.904345], [4.881003, 4.947709, 14.948871], [3.581567, 1.128257, 16.675367], [6.066721, -1.385046, 16.683326], [3.538563, 6.178968, 16.688919], [6.074935, 3.656284, 16.750372], [6.10674, 6.210588, 16.675963], [4.807736, 2.386885, 0.017006], [4.813825, 4.941459, 0.018006], [2.304557, -0.145227, 0.014514], [7.360775, 4.931293, 0.014663], [4.820773, -0.136041, 0.014185], [6.088403, 3.661003, 1.746405], [6.105777, 6.205569, 1.825011], [3.573729, 1.110845, 1.81904], [6.065866, -1.38179, 1.821109], [3.53783, 6.170721, 1.816007], [7.366569, 4.852789, 3.567113], [4.810084, -0.123744, 3.777097], [9.874791, 4.993943, 3.544203], [4.88618, 4.931541, 3.552621], [2.21792, -0.150792, 3.556106], [3.07164, -0.397485, 12.782533], [7.623584, 5.777614, 12.788252], [4.480724, 1.611789, 12.756306], [3.985964, 5.272659, 12.795032], [6.060283, 3.685927, 13.011006], [4.795216, -0.093153, 10.974424], [6.843981, -1.596296, 11.057959], [3.774726, 7.015228, 11.0535], [5.808264, 5.447168, 11.0544], [2.736112, 1.421301, 11.040625], [4.046751, 5.229606, 9.251343], [6.05462, 3.708105, 9.24961], [3.005776, -0.349755, 9.247017], [7.581798, 5.717562, 9.246823], [4.531904, 1.700596, 9.250502], [5.804798, 5.45095, 7.44493], [7.799643, 3.959101, 7.450465], [4.795292, -0.08199, 7.519327], [6.839828, -1.594864, 7.440957], [3.772742, 7.019796, 7.447455], [7.618219, 5.781594, 5.715137], [4.478968, 1.636075, 5.70987], [3.986239, 5.28449, 5.699911], [6.059657, 3.69384, 5.488593], [3.074332, -0.38344, 5.724478]]}}], "run_times": ["r²SCAN equation of state in the DFT code (1 atoms): 16 s on 16 vCPUs (Intel Xeon).", "vibrations with the learned potential PET-OMat (108 atoms): 66 s on 16 vCPUs (Intel Xeon).", "search for sites, and vibrations, with the learned potential PET-OMat, 4 runs (88 to 108 atoms): 74 to 197 s each on 16 vCPUs (Intel Xeon).", "r²SCAN relaxation, 6 runs (88 to 108 atoms): 35 to 1,468 s each on 16 vCPUs (AMD EPYC, Intel Xeon).", "search for the boundary's structure with the learned potential PET-OMat, 3 runs (88 to 100 atoms): 44 to 54 s each on 16 vCPUs (Intel Xeon).", "r²SCAN relaxation, 8 runs (88 to 100 atoms): 417 to 1,524 s each on 60 vCPUs (AMD EPYC).", "r²SCAN relaxation, with no result: 5,647 s on 60 vCPUs (AMD EPYC)."]}